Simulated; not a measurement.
{"material": "Al in Co at 700 K", "family": "solutes at the grain boundaries of liners, plugs and other chip metals", "design": {"metal": "Co", "solute": "Al", "kelvin": 700}, "subject": "A solute's segregation to high-angle grain boundaries of a metal", "method": "The DFT code: r²SCAN with PAW at 420 eV and Gaussian smearing of 0.2 eV, extrapolated to none, with spin where the host is Co, and a starting spin on solutes that may keep one. One solute lies in a crystal of 96 to 128 atoms, or at one of three high-angle boundaries in a periodic bicrystal of 80 to 112. The learned potential PET-OMat (or PET-MAD, for Ti, and for O and F in Co, Mo and W) picks up to four sites at each, and DFT relaxes them. The boundaries' widths, the harmonic vibrations and the thermal expansion come from such a potential. White and Coghlan's isotherm combines the sites. Each energy is corrected, from DFT's stress, for the strain that the cell would release if the grain could swell or the boundary widen. The boundary's stiffness is the potential's.", "check_against_measurements": {"summary": "No usable free energy of one solute was found measured in any of these metals, so the checks are on others. On fourteen pairs in Cu, Ni, Al, Pt and Nb, the change between two solutes was 0.28 eV off, against 0.46 for predicting no change, and on ten in Fe it was 0.55 against 0.35, mostly since P and S were 1.1 and 0.7 eV too strong, with nearly every large change in the right direction. The measured values were about 0.6 of ours, so the error grows with the strength. Four pairs in hcp metals were checked, which is too few for a verdict. Ca and Y in Mg (−0.37 and −0.25 eV) were near the −0.32 and −0.27 that we derived from single boundaries' profiles (Mouhib 2024, whose own value from the peak is about −0.16, and Robson 2016). Co and Cr in Zr were too strong by 1.2 and 0.5 eV, against tracer diffusion's −0.07 and 0 (Corvalán Moya 2007), and the cause is unchecked. In an as-grown Ru film, which needn't be at equilibrium, one impurity that segregates in our calculation wasn't enriched at the boundaries (Wang and co-workers). Nothing checks the deepest site or the added volume, and the clean boundaries' energies, which the reports print, failed a check against hot metals, by threefold in W and Mo.", "properties": {"free energy of segregation to the boundaries": {"bar": "unchecked", "least_change_taken_as_resolved": "0.7 eV"}}, "failed": {"a clean boundary's energy": "an error in a change of 0.60 in the logarithm, against a bar of 0.30 and 0.50 for predicting no change"}}, "limits": "Three ordered boundaries stand for a polycrystal's. The sites fill independently, so solutes neither attract nor repel one another, beyond their own images 5 to 10 Å away. Whether the solute would dissolve or precipitate isn't tested. A site is set aside if the boundary rebuilds around it and stays so without the solute. In the small cell one grain can slide about 1 Å towards a solute. Such sites are kept, and their number is rough. A solute with no preference comes out near −0.05 eV, since the sites that are counted can make several monolayers. The boundaries in Ti, hcp Co and Au include twins or other boundaries of low energy, since some that are more general rebuild in the potential. r²SCAN in the DFT code gives hcp Co a fault of −75 mJ/m², against a measured 27 (Korner 1983), and magnetises Pd, which is held nonmagnetic here. The causes are unchecked. A solute with spin starts from one state in each cell, and no lower one is sought. In test cells of non-magnetic metals, of which only Cu's had a grain boundary, other starts lowered none by more than 0.13 eV, except Co in Au (0.7 eV). At the twist boundaries of Ti and hcp Co, the k-mesh lacks some of the cell's symmetry along its long axis, which the DFT code may warn of. The effect wasn't measured.", "values": [{"property": "volume that one dissolved atom adds", "value": 2.157, "unit": "Å³"}, {"property": "free energy of segregation to the boundaries", "value": -0.128, "unit": "eV"}, {"property": "segregation energy at the deepest site that was calculated", "value": -0.306, "unit": "eV"}], "free_energy_of_segregation_eV_by_kelvin": {"400": -0.157, "500": -0.144, "600": -0.135, "700": -0.128, "800": -0.122, "900": -0.118}, "report": "Co is fcc here, with a = 3.514 Å and a bulk modulus of 210 GPa, and is ferromagnetic, with 1.95 µB an atom.\nIn the grain, Al (in place of one Co, 12 neighbours at 2.52 Å and the next at 3.51) changes the volume by +2.16 Å³, or +20% of one Co atom's. The learned potential PET-OMat relaxed that cell, and r²SCAN relaxed it further.\nThe energy to move one Al from the grain to each site, without vibrations, so that a negative one attracts it. The learned potential PET-OMat picked and first relaxed these sites, and r²SCAN in the DFT code relaxed them further wherever its forces asked for that. A site's number names a place in that clean boundary, and is the same for every solute in this metal. Its count can take in other sites that are nearly alike.\n  Σ5(210) tilt, clean 1.48 J/m² at 0 K:\n    -0.31 eV, counted as 7.2 sites/nm² (in place of one Co, 0.0 Å from site 3, 12 neighbours at 2.59–2.65 Å and the next at 3.47)\n    -0.11 eV, counted as 7.2 sites/nm² (in place of one Co, 0.1 Å from site 2, 11 neighbours at 2.44–2.71 Å and the next at 3.18)\n    -0.09 eV, counted as 7.2 sites/nm² (in place of one Co, 0.2 Å from site 2, 11 neighbours at 2.44–2.72 Å and the next at 3.15)\n  Σ5(310) tilt, clean 1.42 J/m² at 0 K:\n    -0.25 eV, counted as 5.1 sites/nm² (in place of one Co, 0.0 Å from site 2, 14 neighbours at 2.56–2.80 Å and the next at 3.50)\n    -0.05 eV, counted as 10.2 sites/nm² (in place of one Co, 0.0 Å from site 5, 12 neighbours at 2.39–2.94 Å and the next at 3.49)\n    +0.03 eV, counted as 5.1 sites/nm² (in place of one Co, 0.1 Å from site 1, 10 neighbours at 2.39–2.53 Å and the next at 3.40)\n  Σ5(100) twist, clean 1.22 J/m² at 0 K:\n    -0.22 eV, counted as 6.5 sites/nm² (in place of one Co, with the grains slid, 12 neighbours at 2.58–2.61 Å and the next at 3.43)\n    +0.13 eV, counted as 19.4 sites/nm² (in place of one Co, 0.1 Å from site 6, with like sites only 2.45 Å apart, 12 neighbours at 2.44–2.61 Å and the next at 3.44)\nTo the three boundaries together, at 700 K and a quarter of a monolayer, the free energy of segregation is -0.13 eV. It would be -0.16 without the vibrations and thermal expansion, which are the learned potential's, on the structures that it relaxed.", "cells": [{"cell": "clean grain", "dft_version": "0.2.0", "k_mesh": [6, 6, 6], "energy_eV": -554207.6411889852, "stress_GPa": [[0.1289, 0.0, -0.0], [0.0, 0.1289, 0.0], [-0.0, 0.0, 0.1289]], "total_site_moment_bohr_magnetons": 210.28, "start_made_by": "the ideal lattice", "start_angstrom": {"symbols": ["Co", "Co", "Co", "Co", "Co", "Co", "Co", "Co", "Co", "Co", "Co", "Co", "Co", "Co", "Co", "Co", "Co", "Co", "Co", "Co", "Co", "Co", "Co", "Co", "Co", "Co", "Co", "Co", "Co", "Co", "Co", "Co", "Co", "Co", "Co", "Co", "Co", "Co", "Co", "Co", "Co", "Co", "Co", "Co", "Co", "Co", "Co", "Co", "Co", "Co", "Co", "Co", "Co", "Co", "Co", "Co", "Co", "Co", "Co", "Co", "Co", "Co", "Co", "Co", "Co", "Co", "Co", "Co", "Co", "Co", "Co", "Co", "Co", "Co", "Co", "Co", "Co", "Co", "Co", "Co", "Co", "Co", "Co", "Co", "Co", "Co", "Co", "Co", "Co", "Co", "Co", "Co", "Co", "Co", "Co", "Co", "Co", "Co", "Co", "Co", "Co", "Co", "Co", "Co", "Co", "Co", "Co", "Co"], "cell": [[10.5414, 0.0, 0.0], [0.0, 10.5414, 0.0], [0.0, 0.0, 10.5414]], "positions": [[0.0, 0.0, 0.0], [0.0, 1.7569, 1.7569], [1.7569, 0.0, 1.7569], [1.7569, 1.7569, 0.0], [0.0, 0.0, 3.5138], [0.0, 1.7569, 5.2707], [1.7569, 0.0, 5.2707], [1.7569, 1.7569, 3.5138], [0.0, 0.0, 7.0276], [0.0, 1.7569, 8.7845], [1.7569, 0.0, 8.7845], [1.7569, 1.7569, 7.0276], [0.0, 3.5138, 0.0], [0.0, 5.2707, 1.7569], [1.7569, 3.5138, 1.7569], [1.7569, 5.2707, 0.0], [0.0, 3.5138, 3.5138], [0.0, 5.2707, 5.2707], [1.7569, 3.5138, 5.2707], [1.7569, 5.2707, 3.5138], [0.0, 3.5138, 7.0276], [0.0, 5.2707, 8.7845], [1.7569, 3.5138, 8.7845], [1.7569, 5.2707, 7.0276], [0.0, 7.0276, 0.0], [0.0, 8.7845, 1.7569], [1.7569, 7.0276, 1.7569], [1.7569, 8.7845, 0.0], [0.0, 7.0276, 3.5138], [0.0, 8.7845, 5.2707], [1.7569, 7.0276, 5.2707], [1.7569, 8.7845, 3.5138], [0.0, 7.0276, 7.0276], [0.0, 8.7845, 8.7845], [1.7569, 7.0276, 8.7845], [1.7569, 8.7845, 7.0276], [3.5138, 0.0, 0.0], [3.5138, 1.7569, 1.7569], [5.2707, 0.0, 1.7569], [5.2707, 1.7569, 0.0], [3.5138, 0.0, 3.5138], [3.5138, 1.7569, 5.2707], [5.2707, 0.0, 5.2707], [5.2707, 1.7569, 3.5138], [3.5138, 0.0, 7.0276], [3.5138, 1.7569, 8.7845], [5.2707, 0.0, 8.7845], [5.2707, 1.7569, 7.0276], [3.5138, 3.5138, 0.0], [3.5138, 5.2707, 1.7569], [5.2707, 3.5138, 1.7569], [5.2707, 5.2707, 0.0], [3.5138, 3.5138, 3.5138], [3.5138, 5.2707, 5.2707], [5.2707, 3.5138, 5.2707], [5.2707, 5.2707, 3.5138], [3.5138, 3.5138, 7.0276], [3.5138, 5.2707, 8.7845], [5.2707, 3.5138, 8.7845], [5.2707, 5.2707, 7.0276], [3.5138, 7.0276, 0.0], [3.5138, 8.7845, 1.7569], [5.2707, 7.0276, 1.7569], [5.2707, 8.7845, 0.0], [3.5138, 7.0276, 3.5138], [3.5138, 8.7845, 5.2707], [5.2707, 7.0276, 5.2707], [5.2707, 8.7845, 3.5138], [3.5138, 7.0276, 7.0276], [3.5138, 8.7845, 8.7845], [5.2707, 7.0276, 8.7845], [5.2707, 8.7845, 7.0276], [7.0276, 0.0, 0.0], [7.0276, 1.7569, 1.7569], [8.7845, 0.0, 1.7569], [8.7845, 1.7569, 0.0], [7.0276, 0.0, 3.5138], [7.0276, 1.7569, 5.2707], [8.7845, 0.0, 5.2707], [8.7845, 1.7569, 3.5138], [7.0276, 0.0, 7.0276], [7.0276, 1.7569, 8.7845], [8.7845, 0.0, 8.7845], [8.7845, 1.7569, 7.0276], [7.0276, 3.5138, 0.0], [7.0276, 5.2707, 1.7569], [8.7845, 3.5138, 1.7569], [8.7845, 5.2707, 0.0], [7.0276, 3.5138, 3.5138], [7.0276, 5.2707, 5.2707], [8.7845, 3.5138, 5.2707], [8.7845, 5.2707, 3.5138], [7.0276, 3.5138, 7.0276], [7.0276, 5.2707, 8.7845], [8.7845, 3.5138, 8.7845], [8.7845, 5.2707, 7.0276], [7.0276, 7.0276, 0.0], [7.0276, 8.7845, 1.7569], [8.7845, 7.0276, 1.7569], [8.7845, 8.7845, 0.0], [7.0276, 7.0276, 3.5138], [7.0276, 8.7845, 5.2707], [8.7845, 7.0276, 5.2707], [8.7845, 8.7845, 3.5138], [7.0276, 7.0276, 7.0276], [7.0276, 8.7845, 8.7845], [8.7845, 7.0276, 8.7845], [8.7845, 8.7845, 7.0276]]}, "relaxed_by_dft_angstrom": {"symbols": ["Co", "Co", "Co", "Co", "Co", "Co", "Co", "Co", "Co", "Co", "Co", "Co", "Co", "Co", "Co", "Co", "Co", "Co", "Co", "Co", "Co", "Co", "Co", "Co", "Co", "Co", "Co", "Co", "Co", "Co", "Co", "Co", "Co", "Co", "Co", "Co", "Co", "Co", "Co", "Co", "Co", "Co", "Co", "Co", "Co", "Co", "Co", "Co", "Co", "Co", "Co", "Co", "Co", "Co", "Co", "Co", "Co", "Co", "Co", "Co", "Co", "Co", "Co", "Co", "Co", "Co", "Co", "Co", "Co", "Co", "Co", "Co", "Co", "Co", "Co", "Co", "Co", "Co", "Co", "Co", "Co", "Co", "Co", "Co", "Co", "Co", "Co", "Co", "Co", "Co", "Co", "Co", "Co", "Co", "Co", "Co", "Co", "Co", "Co", "Co", "Co", "Co", "Co", "Co", "Co", "Co", "Co", "Co"], "cell": [[10.5414, 0.0, 0.0], [0.0, 10.5414, 0.0], [0.0, 0.0, 10.5414]], "positions": [[0.0, 0.0, 0.0], [0.0, 1.7569, 1.7569], [1.7569, 0.0, 1.7569], [1.7569, 1.7569, 0.0], [0.0, 0.0, 3.5138], [0.0, 1.7569, 5.2707], [1.7569, 0.0, 5.2707], [1.7569, 1.7569, 3.5138], [0.0, 0.0, 7.0276], [0.0, 1.7569, 8.7845], [1.7569, 0.0, 8.7845], [1.7569, 1.7569, 7.0276], [0.0, 3.5138, 0.0], [0.0, 5.2707, 1.7569], [1.7569, 3.5138, 1.7569], [1.7569, 5.2707, 0.0], [0.0, 3.5138, 3.5138], [0.0, 5.2707, 5.2707], [1.7569, 3.5138, 5.2707], [1.7569, 5.2707, 3.5138], [0.0, 3.5138, 7.0276], [0.0, 5.2707, 8.7845], [1.7569, 3.5138, 8.7845], [1.7569, 5.2707, 7.0276], [0.0, 7.0276, 0.0], [0.0, 8.7845, 1.7569], [1.7569, 7.0276, 1.7569], [1.7569, 8.7845, 0.0], [0.0, 7.0276, 3.5138], [0.0, 8.7845, 5.2707], [1.7569, 7.0276, 5.2707], [1.7569, 8.7845, 3.5138], [0.0, 7.0276, 7.0276], [0.0, 8.7845, 8.7845], [1.7569, 7.0276, 8.7845], [1.7569, 8.7845, 7.0276], [3.5138, 0.0, 0.0], [3.5138, 1.7569, 1.7569], [5.2707, 0.0, 1.7569], [5.2707, 1.7569, 0.0], [3.5138, 0.0, 3.5138], [3.5138, 1.7569, 5.2707], [5.2707, 0.0, 5.2707], [5.2707, 1.7569, 3.5138], [3.5138, 0.0, 7.0276], [3.5138, 1.7569, 8.7845], [5.2707, 0.0, 8.7845], [5.2707, 1.7569, 7.0276], [3.5138, 3.5138, 0.0], [3.5138, 5.2707, 1.7569], [5.2707, 3.5138, 1.7569], [5.2707, 5.2707, 0.0], [3.5138, 3.5138, 3.5138], [3.5138, 5.2707, 5.2707], [5.2707, 3.5138, 5.2707], [5.2707, 5.2707, 3.5138], [3.5138, 3.5138, 7.0276], [3.5138, 5.2707, 8.7845], [5.2707, 3.5138, 8.7845], [5.2707, 5.2707, 7.0276], [3.5138, 7.0276, 0.0], [3.5138, 8.7845, 1.7569], [5.2707, 7.0276, 1.7569], [5.2707, 8.7845, 0.0], [3.5138, 7.0276, 3.5138], [3.5138, 8.7845, 5.2707], [5.2707, 7.0276, 5.2707], [5.2707, 8.7845, 3.5138], [3.5138, 7.0276, 7.0276], [3.5138, 8.7845, 8.7845], [5.2707, 7.0276, 8.7845], [5.2707, 8.7845, 7.0276], [7.0276, 0.0, 0.0], [7.0276, 1.7569, 1.7569], [8.7845, 0.0, 1.7569], [8.7845, 1.7569, 0.0], [7.0276, 0.0, 3.5138], [7.0276, 1.7569, 5.2707], [8.7845, 0.0, 5.2707], [8.7845, 1.7569, 3.5138], [7.0276, 0.0, 7.0276], [7.0276, 1.7569, 8.7845], [8.7845, 0.0, 8.7845], [8.7845, 1.7569, 7.0276], [7.0276, 3.5138, 0.0], [7.0276, 5.2707, 1.7569], [8.7845, 3.5138, 1.7569], [8.7845, 5.2707, 0.0], [7.0276, 3.5138, 3.5138], [7.0276, 5.2707, 5.2707], [8.7845, 3.5138, 5.2707], [8.7845, 5.2707, 3.5138], [7.0276, 3.5138, 7.0276], [7.0276, 5.2707, 8.7845], [8.7845, 3.5138, 8.7845], [8.7845, 5.2707, 7.0276], [7.0276, 7.0276, 0.0], [7.0276, 8.7845, 1.7569], [8.7845, 7.0276, 1.7569], [8.7845, 8.7845, 0.0], [7.0276, 7.0276, 3.5138], [7.0276, 8.7845, 5.2707], [8.7845, 7.0276, 5.2707], [8.7845, 8.7845, 3.5138], [7.0276, 7.0276, 7.0276], [7.0276, 8.7845, 8.7845], [8.7845, 7.0276, 8.7845], [8.7845, 8.7845, 7.0276]]}}, {"cell": "grain with one Al", "site": "in place of one Co, 12 neighbours at 2.52 Å and the next at 3.51", "energy_from_the_grain_eV": 0.0, "dft_version": "0.2.0", "k_mesh": [6, 6, 6], "energy_eV": -549617.0782571748, "stress_GPa": [[-0.2576, 0.0, -0.0], [0.0, -0.2576, -0.0], [-0.0, -0.0, -0.2576]], "total_site_moment_bohr_magnetons": 207.36, "start_made_by": "relaxation in the learned potential PET-OMat", "start_angstrom": {"symbols": ["Al", "Co", "Co", "Co", "Co", "Co", "Co", "Co", "Co", "Co", "Co", "Co", "Co", "Co", "Co", "Co", "Co", "Co", "Co", "Co", "Co", "Co", "Co", "Co", "Co", "Co", "Co", "Co", "Co", "Co", "Co", "Co", "Co", "Co", "Co", "Co", "Co", "Co", "Co", "Co", "Co", "Co", "Co", "Co", "Co", "Co", "Co", "Co", "Co", "Co", "Co", "Co", "Co", "Co", "Co", "Co", "Co", "Co", "Co", "Co", "Co", "Co", "Co", "Co", "Co", "Co", "Co", "Co", "Co", "Co", "Co", "Co", "Co", "Co", "Co", "Co", "Co", "Co", "Co", "Co", "Co", "Co", "Co", "Co", "Co", "Co", "Co", "Co", "Co", "Co", "Co", "Co", "Co", "Co", "Co", "Co", "Co", "Co", "Co", "Co", "Co", "Co", "Co", "Co", "Co", "Co", "Co", "Co"], "cell": [[10.5414, 0.0, 0.0], [0.0, 10.5414, 0.0], [0.0, 0.0, 10.5414]], "positions": [[0.001141, 0.002503, 0.005775], [0.001141, 1.793539, 1.796811], [1.792177, 0.002503, 1.796811], [1.792177, 1.793539, 0.005775], [0.001141, 0.002503, 3.508071], [0.001141, 1.75626, 5.276475], [1.754899, 0.002503, 5.276475], [1.76222, 1.763581, 3.523048], [0.001141, 0.002503, 7.044879], [0.001141, 1.793539, 8.756139], [1.792177, 0.002503, 8.756139], [1.76222, 1.763581, 7.029902], [0.001141, 3.504799, 0.005775], [0.001141, 5.273203, 1.759532], [1.76222, 3.519776, 1.766853], [1.754899, 5.273203, 0.005775], [0.001141, 3.516199, 3.519471], [0.001141, 5.273203, 5.276475], [1.758032, 3.518977, 5.276475], [1.758032, 5.273203, 3.52225], [0.001141, 3.516199, 7.033479], [0.001141, 5.273203, 8.793418], [1.76222, 3.519776, 8.786097], [1.758032, 5.273203, 7.030701], [0.001141, 7.041607, 0.005775], [0.001141, 8.752867, 1.796811], [1.76222, 7.02663, 1.766853], [1.792177, 8.752867, 0.005775], [0.001141, 7.030207, 3.519471], [0.001141, 8.790146, 5.276475], [1.758032, 7.027429, 5.276475], [1.76222, 8.782825, 3.523048], [0.001141, 7.030207, 7.033479], [0.001141, 8.752867, 8.756139], [1.76222, 7.02663, 8.786097], [1.76222, 8.782825, 7.029902], [3.503438, 0.002503, 0.005775], [3.518414, 1.763581, 1.766853], [5.271841, 0.002503, 1.759532], [5.271841, 1.75626, 0.005775], [3.514837, 0.002503, 3.519471], [3.517616, 1.759394, 5.276475], [5.271841, 0.002503, 5.276475], [5.271841, 1.759394, 3.52225], [3.514837, 0.002503, 7.033479], [3.518414, 1.763581, 8.786097], [5.271841, 0.002503, 8.793418], [5.271841, 1.759394, 7.030701], [3.514837, 3.516199, 0.005775], [3.517616, 5.273203, 1.762666], [5.271841, 3.518977, 1.762666], [5.271841, 5.273203, 0.005775], [3.517279, 3.518641, 3.521913], [3.515531, 5.273203, 5.276475], [5.271841, 3.516893, 5.276475], [5.271841, 5.273203, 3.520165], [3.517279, 3.518641, 7.031037], [3.517616, 5.273203, 8.790284], [5.271841, 3.518977, 8.790284], [5.271841, 5.273203, 7.032785], [3.514837, 7.030207, 0.005775], [3.518414, 8.782825, 1.766853], [5.271841, 7.027429, 1.762666], [5.271841, 8.790146, 0.005775], [3.517279, 7.027765, 3.521913], [3.517616, 8.787012, 5.276475], [5.271841, 7.029513, 5.276475], [5.271841, 8.787012, 3.52225], [3.517279, 7.027765, 7.031037], [3.518414, 8.782825, 8.786097], [5.271841, 7.027429, 8.790284], [5.271841, 8.787012, 7.030701], [7.040245, 0.002503, 0.005775], [7.025269, 1.763581, 1.766853], [8.751506, 0.002503, 1.796811], [8.751506, 1.793539, 0.005775], [7.028846, 0.002503, 3.519471], [7.026067, 1.759394, 5.276475], [8.788784, 0.002503, 5.276475], [8.781463, 1.763581, 3.523048], [7.028846, 0.002503, 7.033479], [7.025269, 1.763581, 8.786097], [8.751506, 0.002503, 8.756139], [8.781463, 1.763581, 7.029902], [7.028846, 3.516199, 0.005775], [7.026067, 5.273203, 1.762666], [8.781463, 3.519776, 1.766853], [8.788784, 5.273203, 0.005775], [7.026404, 3.518641, 3.521913], [7.028151, 5.273203, 5.276475], [8.785651, 3.518977, 5.276475], [8.785651, 5.273203, 3.52225], [7.026404, 3.518641, 7.031037], [7.026067, 5.273203, 8.790284], [8.781463, 3.519776, 8.786097], [8.785651, 5.273203, 7.030701], [7.028846, 7.030207, 0.005775], [7.025269, 8.782825, 1.766853], [8.781463, 7.02663, 1.766853], [8.751506, 8.752867, 0.005775], [7.026404, 7.027765, 3.521913], [7.026067, 8.787012, 5.276475], [8.785651, 7.027429, 5.276475], [8.781463, 8.782825, 3.523048], [7.026404, 7.027765, 7.031037], [7.025269, 8.782825, 8.786097], [8.781463, 7.02663, 8.786097], [8.781463, 8.782825, 7.029902]]}, "relaxed_by_dft_angstrom": {"symbols": ["Al", "Co", "Co", "Co", "Co", "Co", "Co", "Co", "Co", "Co", "Co", "Co", "Co", "Co", "Co", "Co", "Co", "Co", "Co", "Co", "Co", "Co", "Co", "Co", "Co", "Co", "Co", "Co", "Co", "Co", "Co", "Co", "Co", "Co", "Co", "Co", "Co", "Co", "Co", "Co", "Co", "Co", "Co", "Co", "Co", "Co", "Co", "Co", "Co", "Co", "Co", "Co", "Co", "Co", "Co", "Co", "Co", "Co", "Co", "Co", "Co", "Co", "Co", "Co", "Co", "Co", "Co", "Co", "Co", "Co", "Co", "Co", "Co", "Co", "Co", "Co", "Co", "Co", "Co", "Co", "Co", "Co", "Co", "Co", "Co", "Co", "Co", "Co", "Co", "Co", "Co", "Co", "Co", "Co", "Co", "Co", "Co", "Co", "Co", "Co", "Co", "Co", "Co", "Co", "Co", "Co", "Co", "Co"], "cell": [[10.5414, 0.0, 0.0], [0.0, 10.5414, 0.0], [0.0, 0.0, 10.5414]], "positions": [[0.001141, 0.002503, 0.005775], [0.001141, 1.783683, 1.786956], [1.782322, 0.002503, 1.786956], [1.782322, 1.783683, 0.005775], [0.001141, 0.002503, 3.515174], [0.001141, 1.758127, 5.276475], [1.756766, 0.002503, 5.276475], [1.763814, 1.765175, 3.523418], [0.001141, 0.002503, 7.037776], [0.001141, 1.783683, 8.765995], [1.782322, 0.002503, 8.765995], [1.763814, 1.765175, 7.029532], [0.001141, 3.511902, 0.005775], [0.001141, 5.273203, 1.761399], [1.763814, 3.520146, 1.768447], [1.756766, 5.273203, 0.005775], [0.001141, 3.516259, 3.519531], [0.001141, 5.273203, 5.276475], [1.758435, 3.519048, 5.276475], [1.758435, 5.273203, 3.52232], [0.001141, 3.516259, 7.033419], [0.001141, 5.273203, 8.791551], [1.763814, 3.520146, 8.784503], [1.758435, 5.273203, 7.03063], [0.001141, 7.034504, 0.005775], [0.001141, 8.762723, 1.786956], [1.763814, 7.02626, 1.768447], [1.782322, 8.762723, 0.005775], [0.001141, 7.030147, 3.519531], [0.001141, 8.788279, 5.276475], [1.758435, 7.027358, 5.276475], [1.763814, 8.781231, 3.523418], [0.001141, 7.030147, 7.033419], [0.001141, 8.762723, 8.765995], [1.763814, 7.02626, 8.784503], [1.763814, 8.781231, 7.029532], [3.510541, 0.002503, 0.005775], [3.518785, 1.765175, 1.768447], [5.271841, 0.002503, 1.761399], [5.271841, 1.758127, 0.005775], [3.514898, 0.002503, 3.519531], [3.517687, 1.759797, 5.276475], [5.271841, 0.002503, 5.276475], [5.271841, 1.759797, 3.52232], [3.514898, 0.002503, 7.033419], [3.518785, 1.765175, 8.784503], [5.271841, 0.002503, 8.791551], [5.271841, 1.759797, 7.03063], [3.514898, 3.516259, 0.005775], [3.517687, 5.273203, 1.763069], [5.271841, 3.519048, 1.763069], [5.271841, 5.273203, 0.005775], [3.5165, 3.517861, 3.521133], [3.516041, 5.273203, 5.276475], [5.271841, 3.517402, 5.276475], [5.271841, 5.273203, 3.520674], [3.5165, 3.517861, 7.031817], [3.517687, 5.273203, 8.789881], [5.271841, 3.519048, 8.789881], [5.271841, 5.273203, 7.032276], [3.514898, 7.030147, 0.005775], [3.518785, 8.781231, 1.768447], [5.271841, 7.027358, 1.763069], [5.271841, 8.788279, 0.005775], [3.5165, 7.028545, 3.521133], [3.517687, 8.786609, 5.276475], [5.271841, 7.029004, 5.276475], [5.271841, 8.786609, 3.52232], [3.5165, 7.028545, 7.031817], [3.518785, 8.781231, 8.784503], [5.271841, 7.027358, 8.789881], [5.271841, 8.786609, 7.03063], [7.033142, 0.002503, 0.005775], [7.024898, 1.765175, 1.768447], [8.761361, 0.002503, 1.786956], [8.761361, 1.783683, 0.005775], [7.028785, 0.002503, 3.519531], [7.025996, 1.759797, 5.276475], [8.786917, 0.002503, 5.276475], [8.779869, 1.765175, 3.523418], [7.028785, 0.002503, 7.033419], [7.024898, 1.765175, 8.784503], [8.761361, 0.002503, 8.765995], [8.779869, 1.765175, 7.029532], [7.028785, 3.516259, 0.005775], [7.025996, 5.273203, 1.763069], [8.779869, 3.520146, 1.768447], [8.786917, 5.273203, 0.005775], [7.027183, 3.517861, 3.521133], [7.027642, 5.273203, 5.276475], [8.785247, 3.519048, 5.276475], [8.785247, 5.273203, 3.52232], [7.027183, 3.517861, 7.031817], [7.025996, 5.273203, 8.789881], [8.779869, 3.520146, 8.784503], [8.785247, 5.273203, 7.03063], [7.028785, 7.030147, 0.005775], [7.024898, 8.781231, 1.768447], [8.779869, 7.02626, 1.768447], [8.761361, 8.762723, 0.005775], [7.027183, 7.028545, 3.521133], [7.025996, 8.786609, 5.276475], [8.785247, 7.027358, 5.276475], [8.779869, 8.781231, 3.523418], [7.027183, 7.028545, 7.031817], [7.024898, 8.781231, 8.784503], [8.779869, 7.02626, 8.784503], [8.779869, 8.781231, 7.029532]]}}, {"cell": "clean Σ5(210) tilt boundary", "dft_version": "0.2.0", "k_mesh": [5, 4, 2], "energy_eV": -451566.4246210194, "stress_GPa": [[1.6314, -0.0106, 0.0351], [-0.0106, 3.216, 0.0229], [0.0351, 0.0229, 0.1059]], "total_site_moment_bohr_magnetons": 171.86, "start_made_by": "relaxation in the learned potential PET-OMat", "start_angstrom": {"symbols": ["Co", "Co", "Co", "Co", "Co", "Co", "Co", "Co", "Co", "Co", "Co", "Co", "Co", "Co", "Co", "Co", "Co", "Co", "Co", "Co", "Co", "Co", "Co", "Co", "Co", "Co", "Co", "Co", "Co", "Co", "Co", "Co", "Co", "Co", "Co", "Co", "Co", "Co", "Co", "Co", "Co", "Co", "Co", "Co", "Co", "Co", "Co", "Co", "Co", "Co", "Co", "Co", "Co", "Co", "Co", "Co", "Co", "Co", "Co", "Co", "Co", "Co", "Co", "Co", "Co", "Co", "Co", "Co", "Co", "Co", "Co", "Co", "Co", "Co", "Co", "Co", "Co", "Co", "Co", "Co", "Co", "Co", "Co", "Co", "Co", "Co", "Co", "Co"], "cell": [[7.0276, 0.0, 0.0], [0.0, 7.857096, -0.0], [-1.7569, -0.78571, 17.805987]], "positions": [[1.753147, 3.133728, 14.070207], [3.510207, 4.693011, 14.590036], [1.753363, 6.259583, 15.442981], [1.753302, 3.944539, 16.295298], [3.510115, 5.486709, 17.005949], [5.267083, -0.78548, 17.817278], [1.753352, 1.585137, 0.82262], [3.510165, 3.127307, 1.533271], [3.510104, 0.812263, 2.385587], [1.75326, 2.378835, 3.238532], [3.510319, 3.938118, 3.758361], [1.752694, 5.520577, 12.975297], [1.753119, 3.137698, 11.877654], [3.509909, 4.696283, 11.354159], [3.509965, 2.325697, 10.513047], [1.753144, 3.947771, 9.649158], [1.753283, 1.571649, 8.914284], [3.510322, 3.124075, 8.17941], [1.753502, 4.74615, 7.315522], [1.753558, 2.375563, 6.474409], [3.510348, 3.934149, 5.950914], [3.510773, 1.551269, 4.853271], [3.510047, 7.062276, 14.070207], [5.267107, 0.764463, 14.590036], [3.510263, 2.331036, 15.442981], [3.510202, 0.015991, 16.295298], [5.267015, 1.558161, 17.005949], [-0.003617, 3.143068, 17.817278], [3.510252, 5.513685, 0.82262], [5.267065, 7.055855, 1.533271], [5.267004, 4.740811, 2.385587], [3.51016, 6.307383, 3.238532], [5.267219, 0.00957, 3.758361], [3.509594, 1.59203, 12.975297], [3.510019, 7.066245, 11.877654], [5.266809, 0.767735, 11.354159], [5.266865, 6.254244, 10.513047], [3.510044, 0.019223, 9.649158], [3.510183, 5.500197, 8.914284], [5.267222, 7.052623, 8.17941], [3.510402, 0.817602, 7.315522], [3.510458, 6.304111, 6.474409], [5.267248, 0.005601, 5.950914], [5.267673, 5.479817, 4.853271], [5.266947, 3.133728, 14.070207], [-0.003593, 4.693011, 14.590036], [5.267163, 6.259583, 15.442981], [5.267102, 3.944539, 16.295298], [-0.003685, 5.486709, 17.005949], [1.753283, -0.78548, 17.817278], [5.267152, 1.585137, 0.82262], [-0.003635, 3.127307, 1.533271], [-0.003696, 0.812263, 2.385587], [5.26706, 2.378835, 3.238532], [-0.003481, 3.938118, 3.758361], [5.266494, 5.520577, 12.975297], [5.266919, 3.137698, 11.877654], [-0.003891, 4.696283, 11.354159], [-0.003835, 2.325697, 10.513047], [5.266944, 3.947771, 9.649158], [5.267083, 1.571649, 8.914284], [-0.003478, 3.124075, 8.17941], [5.267302, 4.74615, 7.315522], [5.267358, 2.375563, 6.474409], [-0.003452, 3.934149, 5.950914], [-0.003027, 1.551269, 4.853271], [-0.003753, 7.062276, 14.070207], [1.753307, 0.764463, 14.590036], [-0.003537, 2.331036, 15.442981], [-0.003598, 0.015991, 16.295298], [1.753215, 1.558161, 17.005949], [3.510183, 3.143068, 17.817278], [-0.003548, 5.513685, 0.82262], [1.753265, 7.055855, 1.533271], [1.753204, 4.740811, 2.385587], [-0.00364, 6.307383, 3.238532], [1.753419, 0.00957, 3.758361], [-0.004206, 1.59203, 12.975297], [-0.003781, 7.066245, 11.877654], [1.753009, 0.767735, 11.354159], [1.753065, 6.254244, 10.513047], [-0.003756, 0.019223, 9.649158], [-0.003617, 5.500197, 8.914284], [1.753422, 7.052623, 8.17941], [-0.003398, 0.817602, 7.315522], [-0.003342, 6.304111, 6.474409], [1.753448, 0.005601, 5.950914], [1.753873, 5.479817, 4.853271]]}, "relaxed_by_dft_angstrom": {"symbols": ["Co", "Co", "Co", "Co", "Co", "Co", "Co", "Co", "Co", "Co", "Co", "Co", "Co", "Co", "Co", "Co", "Co", "Co", "Co", "Co", "Co", "Co", "Co", "Co", "Co", "Co", "Co", "Co", "Co", "Co", "Co", "Co", "Co", "Co", "Co", "Co", "Co", "Co", "Co", "Co", "Co", "Co", "Co", "Co", "Co", "Co", "Co", "Co", "Co", "Co", "Co", "Co", "Co", "Co", "Co", "Co", "Co", "Co", "Co", "Co", "Co", "Co", "Co", "Co", "Co", "Co", "Co", "Co", "Co", "Co", "Co", "Co", "Co", "Co", "Co", "Co", "Co", "Co", "Co", "Co", "Co", "Co", "Co", "Co", "Co", "Co", "Co", "Co"], "cell": [[7.0276, 0.0, 0.0], [0.0, 7.857096, 0.0], [-1.7569, -0.78571, 17.805987]], "positions": [[1.753403, 3.126752, 14.063715], [3.510309, 4.68473, 14.605615], [1.753304, 6.254845, 15.459917], [1.75337, 3.94184, 16.287407], [3.510266, 5.491234, 17.007361], [5.267083, -0.78548, 17.817278], [1.753201, 1.580612, 0.821207], [3.510097, 3.130007, 1.541161], [3.510163, 0.817001, 2.368651], [1.753158, 2.387116, 3.222953], [3.510063, 3.945094, 3.764853], [1.753025, 5.52484, 12.976732], [1.752983, 3.131037, 11.879602], [3.509924, 4.687573, 11.351225], [3.509956, 2.321942, 10.498071], [1.753191, 3.946679, 9.653115], [1.753283, 1.571649, 8.914284], [3.510276, 3.125167, 8.175454], [1.753511, 4.749904, 7.330497], [1.753543, 2.384273, 6.477343], [3.510484, 3.940809, 5.948966], [3.510442, 1.547006, 4.851836], [3.510303, 7.0553, 14.063715], [5.267209, 0.756182, 14.605615], [3.510204, 2.326297, 15.459917], [3.51027, 0.013292, 16.287407], [5.267166, 1.562686, 17.007361], [-0.003617, 3.143068, 17.817278], [3.510101, 5.50916, 0.821207], [5.266997, 7.058555, 1.541161], [5.267063, 4.745549, 2.368651], [3.510058, 6.315664, 3.222953], [5.266963, 0.016546, 3.764853], [3.509925, 1.596292, 12.976732], [3.509883, 7.059585, 11.879602], [5.266824, 0.759025, 11.351225], [5.266856, 6.25049, 10.498071], [3.510091, 0.018131, 9.653115], [3.510183, 5.500197, 8.914284], [5.267176, 7.053715, 8.175454], [3.510411, 0.821356, 7.330497], [3.510443, 6.312821, 6.477343], [5.267384, 0.012261, 5.948966], [5.267342, 5.475554, 4.851836], [5.267203, 3.126752, 14.063715], [-0.003491, 4.68473, 14.605615], [5.267104, 6.254845, 15.459917], [5.26717, 3.94184, 16.287407], [-0.003534, 5.491234, 17.007361], [1.753283, -0.78548, 17.817278], [5.267001, 1.580612, 0.821207], [-0.003703, 3.130007, 1.541161], [-0.003637, 0.817001, 2.368651], [5.266958, 2.387116, 3.222953], [-0.003737, 3.945094, 3.764853], [5.266825, 5.52484, 12.976732], [5.266783, 3.131037, 11.879602], [-0.003876, 4.687573, 11.351225], [-0.003844, 2.321942, 10.498071], [5.266991, 3.946679, 9.653115], [5.267083, 1.571649, 8.914284], [-0.003524, 3.125167, 8.175454], [5.267311, 4.749904, 7.330497], [5.267343, 2.384273, 6.477343], [-0.003316, 3.940809, 5.948966], [-0.003358, 1.547006, 4.851836], [-0.003497, 7.0553, 14.063715], [1.753409, 0.756182, 14.605615], [-0.003596, 2.326297, 15.459917], [-0.00353, 0.013292, 16.287407], [1.753366, 1.562686, 17.007361], [3.510183, 3.143068, 17.817278], [-0.003699, 5.50916, 0.821207], [1.753197, 7.058555, 1.541161], [1.753263, 4.745549, 2.368651], [-0.003742, 6.315664, 3.222953], [1.753163, 0.016546, 3.764853], [-0.003875, 1.596292, 12.976732], [-0.003917, 7.059585, 11.879602], [1.753024, 0.759025, 11.351225], [1.753056, 6.25049, 10.498071], [-0.003709, 0.018131, 9.653115], [-0.003617, 5.500197, 8.914284], [1.753376, 7.053715, 8.175454], [-0.003389, 0.821356, 7.330497], [-0.003357, 6.312821, 6.477343], [1.753584, 0.012261, 5.948966], [1.753542, 5.475554, 4.851836]]}}, {"cell": "Σ5(210) tilt boundary with one Al", "site": "in place of one Co, 0.0 Å from site 3, 12 neighbours at 2.59–2.65 Å and the next at 3.47", "energy_from_the_grain_eV": -0.306, "dft_version": "0.2.0", "k_mesh": [5, 4, 2], "energy_eV": -446976.1661927815, "stress_GPa": [[0.9703, -0.0107, 0.0217], [-0.0107, 2.7708, 0.0089], [0.0217, 0.0089, -0.4837]], "total_site_moment_bohr_magnetons": 168.88, "start_made_by": "relaxation in the learned potential PET-OMat", "start_angstrom": {"symbols": ["Co", "Co", "Co", "Co", "Co", "Co", "Co", "Co", "Co", "Co", "Co", "Co", "Co", "Co", "Co", "Co", "Co", "Co", "Co", "Co", "Co", "Co", "Co", "Co", "Co", "Co", "Co", "Co", "Co", "Co", "Co", "Co", "Co", "Co", "Co", "Co", "Co", "Co", "Co", "Co", "Co", "Co", "Co", "Co", "Co", "Co", "Co", "Co", "Co", "Co", "Co", "Co", "Co", "Co", "Co", "Co", "Co", "Co", "Co", "Co", "Co", "Co", "Co", "Co", "Co", "Co", "Co", "Co", "Co", "Co", "Co", "Co", "Co", "Co", "Co", "Co", "Co", "Al", "Co", "Co", "Co", "Co", "Co", "Co", "Co", "Co", "Co", "Co"], "cell": [[7.0276, 0.0, 0.0], [0.0, 7.857096, 0.0], [-1.7569, -0.78571, 17.805987]], "positions": [[1.774153, 3.134736, 14.070428], [3.510035, 4.685064, 14.631267], [1.754121, 6.251153, 15.473907], [1.753862, 3.943494, 16.305313], [3.510013, 5.491969, 17.024043], [5.271329, -0.787868, 17.829956], [1.752881, 1.580024, 0.83129], [3.508591, 3.131395, 1.554887], [3.509702, 0.819336, 2.376864], [1.752555, 2.390497, 3.232353], [3.510728, 3.949938, 3.771497], [1.761948, 5.518639, 12.981902], [1.773722, 3.140271, 11.885904], [3.509144, 4.691946, 11.336452], [3.510138, 2.335405, 10.481708], [1.75441, 3.953432, 9.648912], [1.755655, 1.579929, 8.902036], [3.510383, 3.133428, 8.168751], [1.751658, 4.75548, 7.332162], [1.753253, 2.392996, 6.469771], [3.511141, 3.951467, 5.951453], [3.510897, 1.551736, 4.854354], [3.510549, 7.042935, 14.067716], [5.229999, 0.748441, 14.670884], [3.509809, 2.335537, 15.489519], [3.509938, 0.012101, 16.296535], [5.26496, 1.56384, 17.028048], [-0.003917, 3.13972, 17.824634], [3.507844, 5.508978, 0.833214], [5.266675, 7.059936, 1.550065], [5.266877, 4.749183, 2.379192], [3.510291, 6.31999, 3.232593], [5.266859, 0.021029, 3.770792], [3.508339, 1.580369, 12.980225], [3.509546, 7.052942, 11.885931], [5.232707, 0.755749, 11.294233], [5.265657, 6.252104, 10.496498], [3.510526, 0.02323, 9.653376], [3.510332, 5.508378, 8.908792], [5.27356, 7.057362, 8.174864], [3.510557, 0.825926, 7.329988], [3.509942, 6.320664, 6.480066], [5.2679, 0.018848, 5.952752], [5.267514, 5.482539, 4.856653], [5.246349, 3.13486, 14.070226], [-0.003894, 4.685679, 14.61103], [5.266309, 6.251237, 15.474381], [5.266436, 3.943634, 16.304949], [-0.003521, 5.491557, 17.016639], [1.748679, -0.78771, 17.830119], [5.266965, 1.57898, 0.833028], [-0.002616, 3.131469, 1.555144], [-0.003291, 0.81903, 2.3768], [5.267036, 2.390736, 3.23125], [-0.004417, 3.950917, 3.771653], [5.257923, 5.518809, 12.982049], [5.246372, 3.141349, 11.886106], [-0.003979, 4.691287, 11.356808], [-0.004141, 2.348017, 10.471166], [5.266078, 3.953749, 9.648924], [5.265026, 1.580093, 8.902614], [-0.003276, 3.129596, 8.17832], [5.269339, 4.755624, 7.33211], [5.266913, 2.392608, 6.470684], [-0.003204, 3.947006, 5.951109], [-0.003441, 1.550656, 4.854477], [-0.003364, 7.034975, 14.072398], [1.790102, 0.748144, 14.671766], [-0.003542, 2.347539, 15.499561], [-0.003706, 0.017095, 16.292093], [1.755281, 1.56396, 17.028503], [3.510014, 3.144732, 17.83665], [-0.001853, 5.50905, 0.833117], [1.752936, 7.059415, 1.550502], [1.75304, 4.749441, 2.382314], [-0.004431, 6.320513, 3.232565], [1.753516, 0.020159, 3.771212], [-0.003065, 1.588872, 12.98206], [-0.002902, 7.039757, 11.882851], [1.786121, 0.756092, 11.291593], [1.754489, 6.251994, 10.495457], [-0.003833, 0.028213, 9.66076], [-0.003494, 5.50632, 8.918278], [1.747462, 7.057622, 8.174902], [-0.00327, 0.827898, 7.331558], [-0.003455, 6.31922, 6.479445], [1.753802, 0.019288, 5.952941], [1.753587, 5.481691, 4.856299]]}, "relaxed_by_dft_angstrom": {"symbols": ["Co", "Co", "Co", "Co", "Co", "Co", "Co", "Co", "Co", "Co", "Co", "Co", "Co", "Co", "Co", "Co", "Co", "Co", "Co", "Co", "Co", "Co", "Co", "Co", "Co", "Co", "Co", "Co", "Co", "Co", "Co", "Co", "Co", "Co", "Co", "Co", "Co", "Co", "Co", "Co", "Co", "Co", "Co", "Co", "Co", "Co", "Co", "Co", "Co", "Co", "Co", "Co", "Co", "Co", "Co", "Co", "Co", "Co", "Co", "Co", "Co", "Co", "Co", "Co", "Co", "Co", "Co", "Co", "Co", "Co", "Co", "Co", "Co", "Co", "Co", "Co", "Co", "Al", "Co", "Co", "Co", "Co", "Co", "Co", "Co", "Co", "Co", "Co"], "cell": [[7.0276, 0.0, 0.0], [0.0, 7.857096, 0.0], [-1.7569, -0.78571, 17.805987]], "positions": [[1.792223, 3.139768, 14.072409], [3.510366, 4.694772, 14.645201], [1.74791, 6.248038, 15.473475], [1.748768, 3.939032, 16.308086], [3.510033, 5.488442, 17.021157], [5.268762, -0.787364, 17.831499], [1.753323, 1.58269, 0.832475], [3.50788, 3.131904, 1.551342], [3.510165, 0.819972, 2.380989], [1.752947, 2.390909, 3.239295], [3.509589, 3.94695, 3.769039], [1.76631, 5.518913, 12.98212], [1.786574, 3.147942, 11.887487], [3.509785, 4.702383, 11.319641], [3.509951, 2.340441, 10.47043], [1.749336, 3.948265, 9.6461], [1.755978, 1.576447, 8.903798], [3.510166, 3.133917, 8.167426], [1.754472, 4.7545, 7.33109], [1.753785, 2.391243, 6.472014], [3.510268, 3.948294, 5.947289], [3.51046, 1.546592, 4.852961], [3.510287, 7.042895, 14.070866], [5.233738, 0.743652, 14.660484], [3.510249, 2.336696, 15.501992], [3.510124, 0.006831, 16.304719], [5.265768, 1.559449, 17.029089], [-0.003754, 3.138965, 17.831213], [3.508724, 5.511089, 0.834475], [5.266557, 7.059493, 1.551664], [5.26729, 4.751762, 2.385218], [3.511015, 6.320077, 3.240307], [5.267915, 0.019403, 3.769101], [3.509853, 1.584153, 12.982238], [3.509949, 7.051828, 11.884885], [5.234351, 0.754277, 11.30187], [5.272523, 6.249695, 10.496791], [3.510128, 0.020776, 9.647181], [3.510064, 5.50529, 8.913111], [5.268504, 7.057821, 8.173158], [3.510273, 0.825971, 7.327085], [3.51003, 6.319617, 6.464487], [5.269992, 0.0176, 5.950886], [5.268924, 5.478804, 4.855807], [5.228042, 3.13979, 14.072014], [-0.003677, 4.68455, 14.602297], [5.272233, 6.248053, 15.473613], [5.271508, 3.938763, 16.307811], [-0.003584, 5.490128, 17.019237], [1.751476, -0.787238, 17.831391], [5.266681, 1.582468, 0.83287], [-0.001654, 3.132565, 1.552178], [-0.004074, 0.82039, 2.379976], [5.266953, 2.391286, 3.238196], [-0.003303, 3.946549, 3.7716], [5.253717, 5.518782, 12.981602], [5.233279, 3.147999, 11.887103], [-0.003652, 4.694633, 11.360693], [-0.003737, 2.338159, 10.488702], [5.270769, 3.948404, 9.645924], [5.264454, 1.57653, 8.903337], [-0.003423, 3.127524, 8.174253], [5.266059, 4.754556, 7.330628], [5.267297, 2.39127, 6.471762], [-0.003391, 3.948965, 5.95173], [-0.00353, 1.550718, 4.851757], [-0.003828, 7.057499, 14.072297], [1.78668, 0.743385, 14.659948], [-0.003824, 2.33704, 15.476708], [-0.003676, 0.00718, 16.305466], [1.754277, 1.559409, 17.028436], [3.510103, 3.145863, 17.838608], [-0.002347, 5.51107, 0.83374], [1.753445, 7.059208, 1.550203], [1.752898, 4.75089, 2.381809], [-0.004844, 6.319723, 3.237048], [1.751973, 0.018745, 3.768132], [-0.003818, 1.616653, 12.987702], [-0.003858, 7.06701, 11.883283], [1.786024, 0.753898, 11.302439], [1.747434, 6.249909, 10.49676], [-0.003681, 0.016947, 9.643582], [-0.003559, 5.50424, 8.913936], [1.752008, 7.057916, 8.172745], [-0.00318, 0.828635, 7.330704], [-0.002973, 6.318347, 6.479115], [1.750876, 0.018465, 5.949999], [1.751738, 5.478373, 4.85491]]}}, {"cell": "Σ5(210) tilt boundary with one Al", "site": "in place of one Co, 0.1 Å from site 2, 11 neighbours at 2.44–2.71 Å and the next at 3.18", "energy_from_the_grain_eV": -0.11, "dft_version": "0.2.0", "k_mesh": [5, 4, 2], "energy_eV": -446975.97064170294, "stress_GPa": [[1.1641, -0.0105, 0.0245], [-0.0105, 2.7449, -0.1591], [0.0245, -0.1591, -0.4343]], "total_site_moment_bohr_magnetons": 168.78, "start_made_by": "relaxation in the learned potential PET-OMat", "start_angstrom": {"symbols": ["Co", "Co", "Co", "Co", "Co", "Co", "Co", "Co", "Co", "Co", "Co", "Co", "Co", "Co", "Co", "Co", "Co", "Co", "Co", "Co", "Co", "Co", "Co", "Co", "Co", "Co", "Co", "Co", "Co", "Co", "Co", "Co", "Co", "Co", "Co", "Co", "Co", "Co", "Co", "Co", "Co", "Co", "Co", "Co", "Co", "Co", "Co", "Co", "Co", "Co", "Co", "Co", "Co", "Co", "Co", "Co", "Co", "Al", "Co", "Co", "Co", "Co", "Co", "Co", "Co", "Co", "Co", "Co", "Co", "Co", "Co", "Co", "Co", "Co", "Co", "Co", "Co", "Co", "Co", "Co", "Co", "Co", "Co", "Co", "Co", "Co", "Co", "Co"], "cell": [[7.0276, 0.0, 0.0], [0.0, 7.857096, 0.0], [-1.7569, -0.78571, 17.805987]], "positions": [[1.746478, 3.1401, 14.066427], [3.509662, 4.683613, 14.641163], [1.755566, 6.261005, 15.487255], [1.753805, 3.940207, 16.302058], [3.509445, 5.493199, 17.02615], [5.266645, -0.782608, 17.832068], [1.752804, 1.582205, 0.829648], [3.509697, 3.130126, 1.546778], [3.509518, 0.819348, 2.378231], [1.753616, 2.390421, 3.22913], [3.509602, 3.95092, 3.76572], [1.787677, 5.54585, 13.014105], [1.804609, 3.094678, 11.884815], [3.507868, 4.699539, 11.336087], [3.510332, 2.30913, 10.47214], [1.774843, 3.941903, 9.647553], [1.750023, 1.57494, 8.908868], [3.510307, 3.132414, 8.175754], [1.76093, 4.756012, 7.32433], [1.751257, 2.390474, 6.476418], [3.511446, 3.939986, 5.945615], [3.510832, 1.549807, 4.855996], [3.510485, 7.056496, 14.084079], [5.273687, 0.75633, 14.610366], [3.509516, 2.325663, 15.457756], [3.509779, 0.018592, 16.299263], [5.266408, 1.563254, 17.01384], [-0.004281, 3.14189, 17.826026], [3.509603, 5.509924, 0.832218], [5.265576, 7.060808, 1.552333], [5.268052, 4.747106, 2.37405], [3.509773, 6.319389, 3.23665], [5.268636, 0.020684, 3.770847], [3.510178, 1.580064, 12.975267], [3.509939, 7.061502, 11.894], [5.255651, 0.755842, 11.338448], [5.251726, 6.278968, 10.4886], [3.510794, 0.004986, 9.652753], [3.510539, 5.505885, 8.900059], [5.264142, 7.057374, 8.169533], [3.51097, 0.827237, 7.331504], [3.510452, 6.321219, 6.459011], [5.272039, 0.021085, 5.951147], [5.274731, 5.478446, 4.853553], [5.273622, 3.139174, 14.066538], [-0.00388, 4.692468, 14.6493], [5.264028, 6.260751, 15.488127], [5.265867, 3.940168, 16.300738], [-0.003532, 5.49254, 17.023231], [1.752787, -0.782413, 17.831784], [5.266599, 1.582526, 0.831951], [-0.004182, 3.131768, 1.54851], [-0.00357, 0.820537, 2.377253], [5.265773, 2.391179, 3.230223], [-0.003698, 3.946616, 3.772887], [5.231196, 5.545431, 13.014753], [5.216035, 3.097127, 11.884429], [-0.003171, 4.678249, 11.410887], [-0.003551, 2.294151, 10.513495], [5.246236, 3.942247, 9.647032], [5.271324, 1.575469, 8.90905], [-0.002907, 3.136619, 8.193248], [5.260863, 4.755925, 7.324499], [5.269654, 2.390407, 6.477179], [-0.002667, 3.943299, 5.958173], [-0.003115, 1.553878, 4.855375], [-0.004143, 7.036929, 14.078471], [1.746028, 0.756162, 14.609063], [-0.003663, 2.327593, 15.466362], [-0.003978, 0.015587, 16.295463], [1.75318, 1.563121, 17.013178], [3.509816, 3.140837, 17.824145], [-0.004112, 5.510366, 0.829226], [1.753664, 7.06073, 1.552228], [1.751505, 4.747331, 2.374491], [-0.004125, 6.317936, 3.224465], [1.751308, 0.020255, 3.771072], [-0.00393, 1.59311, 12.974757], [-0.002768, 7.115173, 11.899481], [1.763919, 0.755479, 11.337001], [1.76855, 6.279363, 10.487197], [-0.00357, 0.020239, 9.648454], [-0.003028, 5.515442, 8.868819], [1.757312, 7.057707, 8.169242], [-0.002951, 0.830389, 7.333466], [-0.003286, 6.317658, 6.490245], [1.75043, 0.021278, 5.951255], [1.746637, 5.478648, 4.853838]]}, "relaxed_by_dft_angstrom": {"symbols": ["Co", "Co", "Co", "Co", "Co", "Co", "Co", "Co", "Co", "Co", "Co", "Co", "Co", "Co", "Co", "Co", "Co", "Co", "Co", "Co", "Co", "Co", "Co", "Co", "Co", "Co", "Co", "Co", "Co", "Co", "Co", "Co", "Co", "Co", "Co", "Co", "Co", "Co", "Co", "Co", "Co", "Co", "Co", "Co", "Co", "Co", "Co", "Co", "Co", "Co", "Co", "Co", "Co", "Co", "Co", "Co", "Co", "Al", "Co", "Co", "Co", "Co", "Co", "Co", "Co", "Co", "Co", "Co", "Co", "Co", "Co", "Co", "Co", "Co", "Co", "Co", "Co", "Co", "Co", "Co", "Co", "Co", "Co", "Co", "Co", "Co", "Co", "Co"], "cell": [[7.0276, 0.0, 0.0], [0.0, 7.857096, 0.0], [-1.7569, -0.78571, 17.805987]], "positions": [[1.745661, 3.148937, 14.062565], [3.510563, 4.691477, 14.656848], [1.757557, 6.267461, 15.483735], [1.751226, 3.944113, 16.302458], [3.510083, 5.494664, 17.027395], [5.267037, -0.778722, 17.834402], [1.753286, 1.586784, 0.831112], [3.510353, 3.133882, 1.544203], [3.509986, 0.823083, 2.380018], [1.755159, 2.392074, 3.233783], [3.509874, 3.948582, 3.764734], [1.810936, 5.564488, 13.018059], [1.832407, 3.099339, 11.879665], [3.509781, 4.698556, 11.31787], [3.509881, 2.286612, 10.447459], [1.765558, 3.934792, 9.641467], [1.750297, 1.563686, 8.908007], [3.510309, 3.132056, 8.170302], [1.760881, 4.754453, 7.316248], [1.752564, 2.383732, 6.478243], [3.510374, 3.941489, 5.942205], [3.510095, 1.541184, 4.852645], [3.510572, 7.081062, 14.088658], [5.280764, 0.766476, 14.605923], [3.510117, 2.330433, 15.453537], [3.510296, 0.022651, 16.308169], [5.267183, 1.565167, 17.01424], [-0.003764, 3.146255, 17.82766], [3.509448, 5.514887, 0.831591], [5.266003, 7.063476, 1.551626], [5.26723, 4.750597, 2.376155], [3.509957, 6.321225, 3.240113], [5.269433, 0.020878, 3.768652], [3.510139, 1.572622, 12.984709], [3.509575, 7.059305, 11.892002], [5.250165, 0.749805, 11.338826], [5.258879, 6.259205, 10.486474], [3.510211, -0.007035, 9.650478], [3.510099, 5.497974, 8.889717], [5.262055, 7.053704, 8.167524], [3.510307, 0.820003, 7.330996], [3.510522, 6.320737, 6.456475], [5.278137, 0.013645, 5.948371], [5.277954, 5.477019, 4.85221], [5.274958, 3.148757, 14.062155], [-0.003687, 4.696944, 14.652834], [5.262796, 6.267461, 15.483967], [5.269096, 3.943715, 16.30188], [-0.003694, 5.49584, 17.023582], [1.753144, -0.778779, 17.833677], [5.26689, 1.587587, 0.832779], [-0.004193, 3.134418, 1.545486], [-0.003729, 0.824789, 2.380785], [5.264618, 2.392139, 3.234315], [-0.003856, 3.9457, 3.767336], [5.208846, 5.564872, 13.017302], [5.187188, 3.09993, 11.879239], [-0.003456, 4.648278, 11.470122], [-0.003779, 2.294891, 10.516401], [5.254727, 3.935031, 9.641245], [5.270015, 1.563707, 8.907693], [-0.003495, 3.130339, 8.181837], [5.259821, 4.754572, 7.31606], [5.268383, 2.383693, 6.477721], [-0.003366, 3.94247, 5.9535], [-0.003224, 1.560365, 4.854975], [-0.003798, 7.047183, 14.079032], [1.739626, 0.766131, 14.605338], [-0.003576, 2.335085, 15.467341], [-0.003737, 0.018757, 16.301832], [1.753177, 1.56489, 17.013589], [3.510132, 3.143719, 17.822718], [-0.003252, 5.514879, 0.82958], [1.754032, 7.063333, 1.550848], [1.752697, 4.750989, 2.377923], [-0.003878, 6.3205, 3.227694], [1.750532, 0.020325, 3.768469], [-0.004108, 1.618085, 12.969467], [-0.003924, 7.105092, 11.901161], [1.769756, 0.749889, 11.338883], [1.761108, 6.259798, 10.486185], [-0.003706, 0.016009, 9.650416], [-0.003528, 5.499617, 8.893731], [1.758542, 7.053738, 8.167326], [-0.003431, 0.825763, 7.335267], [-0.003305, 6.311531, 6.498084], [1.74261, 0.013705, 5.948223], [1.742742, 5.47691, 4.85267]]}}, {"cell": "Σ5(210) tilt boundary with one Al", "site": "in place of one Co, 0.2 Å from site 2, 11 neighbours at 2.44–2.72 Å and the next at 3.15", "energy_from_the_grain_eV": -0.088, "dft_version": "0.2.0", "k_mesh": [5, 4, 2], "energy_eV": -446975.94795924023, "stress_GPa": [[1.1659, -0.0094, 0.0237], [-0.0094, 2.7362, 0.2004], [0.0237, 0.2004, -0.4734]], "total_site_moment_bohr_magnetons": 168.84, "start_made_by": "relaxation in the learned potential PET-OMat", "start_angstrom": {"symbols": ["Co", "Co", "Co", "Co", "Co", "Co", "Co", "Co", "Co", "Co", "Co", "Co", "Co", "Co", "Co", "Co", "Co", "Co", "Co", "Co", "Co", "Co", "Co", "Al", "Co", "Co", "Co", "Co", "Co", "Co", "Co", "Co", "Co", "Co", "Co", "Co", "Co", "Co", "Co", "Co", "Co", "Co", "Co", "Co", "Co", "Co", "Co", "Co", "Co", "Co", "Co", "Co", "Co", "Co", "Co", "Co", "Co", "Co", "Co", "Co", "Co", "Co", "Co", "Co", "Co", "Co", "Co", "Co", "Co", "Co", "Co", "Co", "Co", "Co", "Co", "Co", "Co", "Co", "Co", "Co", "Co", "Co", "Co", "Co", "Co", "Co", "Co", "Co"], "cell": [[7.0276, 0.0, 0.0], [0.0, 7.857096, 0.0], [-1.7569, -0.78571, 17.805987]], "positions": [[1.752787, 3.125403, 14.064308], [3.498606, 4.676217, 14.631249], [1.753481, 6.234702, 15.502551], [1.753524, 3.919834, 16.303257], [3.51629, 5.486807, 17.025217], [5.266711, -0.786208, 17.814247], [1.755659, 1.577829, 0.837366], [3.509931, 3.128899, 1.55641], [3.510018, 0.814778, 2.380431], [1.751684, 2.387394, 3.231445], [3.509773, 3.947402, 3.773786], [1.752317, 5.506511, 12.989328], [1.752876, 3.136885, 11.872687], [3.516467, 4.692868, 11.35783], [3.506999, 2.335061, 10.482825], [1.753456, 3.958859, 9.654071], [1.753437, 1.583662, 8.904597], [3.510866, 3.137463, 8.173083], [1.753561, 4.760809, 7.333852], [1.7529, 2.396649, 6.472484], [3.511394, 3.95333, 5.954189], [3.510465, 1.552395, 4.856098], [3.454798, 7.015299, 14.070974], [5.267197, 0.739891, 14.533485], [3.497606, 2.345312, 15.481134], [3.491846, 0.001186, 16.305463], [5.267103, 1.566879, 17.053807], [-0.00216, 3.13973, 17.835599], [3.509993, 5.508858, 0.831819], [5.271429, 7.056286, 1.553246], [5.267284, 4.744802, 2.380597], [3.509916, 6.316718, 3.228662], [5.267237, 0.018101, 3.773578], [3.470562, 1.61784, 12.947138], [3.516233, 7.076491, 11.889451], [5.266392, 0.772432, 11.318275], [5.266863, 6.259335, 10.50428], [3.509781, 0.024956, 9.651455], [3.510084, 5.509276, 8.920621], [5.267444, 7.061251, 8.179634], [3.511255, 0.832194, 7.333066], [3.510307, 6.323204, 6.482868], [5.267429, 0.02142, 5.955745], [5.266545, 5.48261, 4.858581], [5.267683, 3.180297, 14.056592], [0.007668, 4.675754, 14.633744], [5.26681, 6.224078, 15.452852], [5.266576, 3.937502, 16.304091], [-0.009588, 5.486474, 17.025229], [1.753137, -0.78734, 17.828473], [5.264355, 1.577662, 0.837754], [-0.003716, 3.126127, 1.547761], [-0.003409, 0.813812, 2.375432], [5.26793, 2.38803, 3.23248], [-0.003354, 3.945717, 3.774326], [5.26758, 5.520694, 12.989194], [5.267518, 3.116451, 11.877429], [-0.011006, 4.693128, 11.356352], [-0.000877, 2.334828, 10.482009], [5.267033, 3.956813, 9.658419], [5.267259, 1.582664, 8.910151], [-0.003883, 3.137378, 8.172569], [5.267309, 4.760541, 7.335825], [5.26727, 2.395949, 6.472626], [-0.003528, 3.954606, 5.953861], [-0.002924, 1.55077, 4.855791], [0.052457, 7.014281, 14.071337], [1.752047, 0.763249, 14.631741], [0.008269, 2.344792, 15.481704], [0.014077, 0.000573, 16.305775], [1.753063, 1.558194, 17.02939], [3.508242, 3.139171, 17.835572], [-0.003934, 5.50661, 0.833622], [1.748379, 7.056615, 1.553327], [1.752739, 4.744986, 2.380238], [-0.003906, 6.316321, 3.23232], [1.753374, 0.017631, 3.774694], [0.035406, 1.618179, 12.94689], [-0.01009, 7.076746, 11.889933], [1.752403, 0.763291, 11.321415], [1.752901, 6.256973, 10.512157], [-0.003044, 0.024729, 9.651607], [-0.00336, 5.509245, 8.919912], [1.753572, 7.060246, 8.18198], [-0.003844, 0.832053, 7.333233], [-0.00385, 6.323613, 6.481528], [1.754276, 0.021637, 5.957605], [1.754495, 5.482767, 4.858482]]}, "relaxed_by_dft_angstrom": {"symbols": ["Co", "Co", "Co", "Co", "Co", "Co", "Co", "Co", "Co", "Co", "Co", "Co", "Co", "Co", "Co", "Co", "Co", "Co", "Co", "Co", "Co", "Co", "Co", "Al", "Co", "Co", "Co", "Co", "Co", "Co", "Co", "Co", "Co", "Co", "Co", "Co", "Co", "Co", "Co", "Co", "Co", "Co", "Co", "Co", "Co", "Co", "Co", "Co", "Co", "Co", "Co", "Co", "Co", "Co", "Co", "Co", "Co", "Co", "Co", "Co", "Co", "Co", "Co", "Co", "Co", "Co", "Co", "Co", "Co", "Co", "Co", "Co", "Co", "Co", "Co", "Co", "Co", "Co", "Co", "Co", "Co", "Co", "Co", "Co", "Co", "Co", "Co", "Co"], "cell": [[7.0276, 0.0, 0.0], [0.0, 7.857096, 0.0], [-1.7569, -0.78571, 17.805987]], "positions": [[1.753244, 3.123375, 14.069787], [3.496817, 4.666262, 14.628757], [1.753304, 6.21072, 15.530997], [1.753258, 3.905575, 16.306186], [3.517273, 5.469072, 17.029219], [5.267128, -0.797555, 17.827322], [1.756672, 1.573514, 0.843003], [3.510134, 3.124488, 1.556002], [3.509747, 0.813913, 2.387958], [1.749985, 2.383701, 3.23417], [3.509807, 3.940443, 3.771986], [1.7529, 5.499099, 12.980754], [1.75295, 3.168457, 11.870658], [3.523961, 4.712032, 11.357648], [3.504875, 2.348113, 10.484308], [1.75302, 3.967443, 9.646666], [1.753075, 1.588435, 8.90403], [3.510295, 3.14335, 8.169475], [1.753345, 4.767313, 7.329926], [1.75325, 2.399891, 6.469008], [3.511792, 3.957401, 5.951806], [3.51077, 1.550773, 4.857467], [3.42022, 7.01136, 14.077653], [5.266919, 0.697932, 14.458677], [3.50643, 2.323196, 15.481861], [3.50078, -0.009022, 16.311112], [5.267075, 1.548493, 17.037587], [-0.002427, 3.131117, 17.838771], [3.510087, 5.503055, 0.830207], [5.269637, 7.051979, 1.552301], [5.268396, 4.740351, 2.3841], [3.509544, 6.313904, 3.238927], [5.268418, 0.011243, 3.774608], [3.450037, 1.641596, 12.941878], [3.524377, 7.095772, 11.8972], [5.266833, 0.786512, 11.306127], [5.266803, 6.269132, 10.499829], [3.510926, 0.031222, 9.650299], [3.509012, 5.515332, 8.918798], [5.267388, 7.068082, 8.177905], [3.511314, 0.83659, 7.33387], [3.510377, 6.327203, 6.478848], [5.266669, 0.025896, 5.955475], [5.266148, 5.479948, 4.857479], [5.267203, 3.163668, 14.054086], [0.009949, 4.666578, 14.629336], [5.267098, 6.217985, 15.45215], [5.267198, 3.927356, 16.30498], [-0.010781, 5.469326, 17.029674], [1.753117, -0.787483, 17.836994], [5.263488, 1.573393, 0.843002], [-0.003807, 3.11947, 1.546431], [-0.003489, 0.809569, 2.377789], [5.270021, 2.383924, 3.233636], [-0.003532, 3.938602, 3.77405], [5.26695, 5.554332, 12.999635], [5.26663, 3.136636, 11.877791], [-0.017906, 4.712031, 11.35722], [0.001194, 2.347912, 10.484925], [5.266995, 3.961849, 9.651237], [5.267233, 1.590183, 8.909111], [-0.00369, 3.143174, 8.169626], [5.267251, 4.767683, 7.333265], [5.267711, 2.399802, 6.470855], [-0.00488, 3.959074, 5.952455], [-0.003871, 1.549173, 4.859663], [0.086374, 7.011671, 14.077584], [1.753533, 0.762505, 14.645245], [0.000141, 2.323078, 15.481733], [0.00589, -0.008927, 16.311062], [1.753291, 1.547739, 17.036598], [3.508913, 3.131215, 17.838818], [-0.003724, 5.499172, 0.835399], [1.750443, 7.052371, 1.553125], [1.751764, 4.740031, 2.38356], [-0.003374, 6.310862, 3.235556], [1.751535, 0.011846, 3.776696], [0.05597, 1.641749, 12.941955], [-0.018445, 7.095801, 11.897], [1.753028, 0.77596, 11.307866], [1.753067, 6.267693, 10.519343], [-0.004699, 0.031287, 9.650243], [-0.00258, 5.515472, 8.918493], [1.75309, 7.064897, 8.183473], [-0.004362, 0.836489, 7.332925], [-0.003249, 6.328694, 6.476682], [1.754145, 0.025361, 5.958518], [1.754464, 5.479544, 4.857779]]}}, {"cell": "clean Σ5(310) tilt boundary", "dft_version": "0.2.0", "k_mesh": [5, 4, 2], "energy_eV": -492618.604804432, "stress_GPa": [[0.0488, 0.0481, -0.0132], [0.0481, 1.1617, 0.0395], [-0.0132, 0.0395, 0.5342]], "total_site_moment_bohr_magnetons": 187.54, "start_made_by": "relaxation in the learned potential PET-OMat", "start_angstrom": {"symbols": ["Co", "Co", "Co", "Co", "Co", "Co", "Co", "Co", "Co", "Co", "Co", "Co", "Co", "Co", "Co", "Co", "Co", "Co", "Co", "Co", "Co", "Co", "Co", "Co", "Co", "Co", "Co", "Co", "Co", "Co", "Co", "Co", "Co", "Co", "Co", "Co", "Co", "Co", "Co", "Co", "Co", "Co", "Co", "Co", "Co", "Co", "Co", "Co", "Co", "Co", "Co", "Co", "Co", "Co", "Co", "Co", "Co", "Co", "Co", "Co", "Co", "Co", "Co", "Co", "Co", "Co", "Co", "Co", "Co", "Co", "Co", "Co", "Co", "Co", "Co", "Co", "Co", "Co", "Co", "Co", "Co", "Co", "Co", "Co", "Co", "Co", "Co", "Co", "Co", "Co", "Co", "Co", "Co", "Co", "Co", "Co"], "cell": [[3.5138, 5.555806, 0.0], [-7.0276, 5.555806, 0.0], [0.0, 1.111161, 18.178242]], "positions": [[-2.636704, 10.810594, 14.196378], [-0.879789, 6.961, 14.578898], [-2.636742, 8.63243, 15.111154], [-4.393464, 4.709042, 15.663759], [-6.150515, 6.427801, 16.287619], [-0.879741, 8.071929, 16.793511], [-2.636578, 9.732866, 17.362056], [-4.393451, 5.840292, 17.896879], [-2.637217, 6.413641, 0.308053], [-0.88029, 8.076872, 0.842876], [-2.637127, 9.737809, 1.411421], [-0.880153, 5.826131, 1.917313], [-2.637203, 7.544891, 2.541173], [-0.880126, 9.177308, 3.093778], [-6.150879, 5.292933, 3.626034], [-0.880163, 6.999144, 4.008554], [-2.636998, 7.456499, 13.091003], [-0.879883, 9.191153, 13.092301], [-2.636728, 10.813626, 11.986656], [-0.880039, 6.962441, 11.600728], [-2.63668, 8.631593, 11.071899], [-4.393859, 4.705992, 10.527777], [-2.637061, 6.431985, 9.886999], [-0.880114, 8.075699, 9.394376], [-2.636754, 9.734039, 8.810556], [-4.393606, 5.821948, 8.317933], [-2.636809, 7.547941, 7.677155], [-0.880188, 9.178145, 7.133033], [-6.150629, 5.291491, 6.604204], [-0.88014, 6.996112, 6.218275], [-2.636985, 8.618585, 5.112631], [-4.39367, 4.797433, 5.113929], [0.877096, 5.254789, 14.196378], [-4.393589, 6.961, 14.578898], [0.877058, 3.076624, 15.111154], [-4.393464, 10.264847, 15.663759], [0.877085, 6.427801, 16.287619], [-4.393541, 8.071929, 16.793511], [0.877222, 4.177061, 17.362056], [2.634149, 5.840292, 17.896879], [-6.151017, 6.413641, 0.308053], [-4.39409, 8.076872, 0.842876], [0.876673, 4.182003, 1.411421], [-4.393953, 5.826131, 1.917313], [0.876597, 1.989085, 2.541173], [-4.393926, 9.177308, 3.093778], [0.876721, 5.292933, 3.626034], [-4.393963, 6.999144, 4.008554], [-6.150798, 7.456499, 13.091003], [-4.393683, 9.191153, 13.092301], [0.877072, 5.257821, 11.986656], [-4.393839, 6.962441, 11.600728], [0.87712, 3.075787, 11.071899], [-4.393859, 10.261798, 10.527777], [-6.150861, 6.431985, 9.886999], [-4.393914, 8.075699, 9.394376], [0.877046, 4.178233, 8.810556], [2.633994, 5.821948, 8.317933], [0.876991, 1.992135, 7.677155], [-4.393988, 9.178145, 7.133033], [0.876971, 5.291491, 6.604204], [-4.39394, 6.996112, 6.218275], [0.876815, 3.062779, 5.112631], [2.63393, 4.797433, 5.113929], [-2.636704, 5.254789, 14.196378], [2.634011, 6.961, 14.578898], [-2.636742, 3.076624, 15.111154], [-0.879664, 4.709042, 15.663759], [-2.636715, 6.427801, 16.287619], [-0.879741, 2.516124, 16.793511], [-2.636578, 4.177061, 17.362056], [-0.879651, 5.840292, 17.896879], [0.876583, 6.413641, 0.308053], [-0.88029, 2.521066, 0.842876], [-2.637127, 4.182003, 1.411421], [2.633647, 5.826131, 1.917313], [0.876597, 7.544891, 2.541173], [-0.880126, 3.621503, 3.093778], [-2.637079, 5.292933, 3.626034], [-0.880163, 1.443338, 4.008554], [0.876802, 7.456499, 13.091003], [-0.879883, 3.635347, 13.092301], [-2.636728, 5.257821, 11.986656], [2.633761, 6.962441, 11.600728], [-2.63668, 3.075787, 11.071899], [-0.880059, 4.705992, 10.527777], [0.876739, 6.431985, 9.886999], [-0.880114, 2.519893, 9.394376], [-2.636754, 4.178233, 8.810556], [-0.879806, 5.821948, 8.317933], [0.876991, 7.547941, 7.677155], [-0.880188, 3.62234, 7.133033], [-2.636829, 5.291491, 6.604204], [-0.88014, 1.440306, 6.218275], [-2.636985, 3.062779, 5.112631], [-0.87987, 4.797433, 5.113929]]}, "relaxed_by_dft_angstrom": {"symbols": ["Co", "Co", "Co", "Co", "Co", "Co", "Co", "Co", "Co", "Co", "Co", "Co", "Co", "Co", "Co", "Co", "Co", "Co", "Co", "Co", "Co", "Co", "Co", "Co", "Co", "Co", "Co", "Co", "Co", "Co", "Co", "Co", "Co", "Co", "Co", "Co", "Co", "Co", "Co", "Co", "Co", "Co", "Co", "Co", "Co", "Co", "Co", "Co", "Co", "Co", "Co", "Co", "Co", "Co", "Co", "Co", "Co", "Co", "Co", "Co", "Co", "Co", "Co", "Co", "Co", "Co", "Co", "Co", "Co", "Co", "Co", "Co", "Co", "Co", "Co", "Co", "Co", "Co", "Co", "Co", "Co", "Co", "Co", "Co", "Co", "Co", "Co", "Co", "Co", "Co", "Co", "Co", "Co", "Co", "Co", "Co"], "cell": [[3.5138, 5.555806, 0.0], [-7.0276, 5.555806, 0.0], [0.0, 1.111161, 18.178242]], "positions": [[-2.636446, 10.809522, 14.195969], [-0.879503, 6.940236, 14.581838], [-2.636291, 8.62345, 15.123669], [-4.393398, 4.700156, 15.673595], [-6.150312, 6.422511, 16.290955], [-0.879608, 8.066246, 16.784538], [-2.636683, 9.733011, 17.356532], [-4.393758, 5.841734, 17.901857], [-2.63691, 6.412199, 0.303075], [-0.880185, 8.076727, 0.8484], [-2.63726, 9.743492, 1.420394], [-0.880355, 5.831422, 1.913977], [-2.63727, 7.553777, 2.531337], [-0.880577, 9.186288, 3.081263], [-6.151165, 5.313697, 3.623094], [-0.880422, 7.000217, 4.008963], [-2.636435, 7.434305, 13.09108], [-0.879287, 9.23445, 13.08801], [-2.636367, 10.818494, 11.985196], [-0.879501, 6.948737, 11.59576], [-2.636293, 8.628003, 11.05985], [-4.393476, 4.69969, 10.51775], [-2.636699, 6.430099, 9.886192], [-0.87992, 8.073597, 9.393431], [-2.636948, 9.736141, 8.811501], [-4.393969, 5.823833, 8.31874], [-2.637192, 7.554242, 7.687182], [-0.880575, 9.181736, 7.145081], [-6.151167, 5.305195, 6.609172], [-0.8805, 6.991244, 6.219736], [-2.637581, 8.575288, 5.116922], [-4.394232, 4.819628, 5.113852], [0.877354, 5.253716, 14.195969], [-4.393303, 6.940236, 14.581838], [0.877509, 3.067644, 15.123669], [-4.393398, 10.255962, 15.673595], [0.877288, 6.422511, 16.290955], [-4.393408, 8.066246, 16.784538], [0.877117, 4.177205, 17.356532], [2.633842, 5.841734, 17.901857], [-6.15071, 6.412199, 0.303075], [-4.393985, 8.076727, 0.8484], [0.87654, 4.187686, 1.420394], [-4.394155, 5.831422, 1.913977], [0.87653, 1.997971, 2.531337], [-4.394377, 9.186288, 3.081263], [0.876435, 5.313697, 3.623094], [-4.394222, 7.000217, 4.008963], [-6.150235, 7.434305, 13.09108], [-4.393087, 9.23445, 13.08801], [0.877433, 5.262688, 11.985196], [-4.393301, 6.948737, 11.59576], [0.877507, 3.072197, 11.05985], [-4.393476, 10.255496, 10.51775], [-6.150499, 6.430099, 9.886192], [-4.39372, 8.073597, 9.393431], [0.876852, 4.180335, 8.811501], [2.633631, 5.823833, 8.31874], [0.876608, 1.998436, 7.687182], [-4.394375, 9.181736, 7.145081], [0.876433, 5.305195, 6.609172], [-4.3943, 6.991244, 6.219736], [0.876219, 3.019482, 5.116922], [2.633368, 4.819628, 5.113852], [-2.636446, 5.253716, 14.195969], [2.634297, 6.940236, 14.581838], [-2.636291, 3.067644, 15.123669], [-0.879598, 4.700156, 15.673595], [-2.636512, 6.422511, 16.290955], [-0.879608, 2.51044, 16.784538], [-2.636683, 4.177205, 17.356532], [-0.879958, 5.841734, 17.901857], [0.87689, 6.412199, 0.303075], [-0.880185, 2.520921, 0.8484], [-2.63726, 4.187686, 1.420394], [2.633445, 5.831422, 1.913977], [0.87653, 7.553777, 2.531337], [-0.880577, 3.630482, 3.081263], [-2.637365, 5.313697, 3.623094], [-0.880422, 1.444411, 4.008963], [0.877365, 7.434305, 13.09108], [-0.879287, 3.678644, 13.08801], [-2.636367, 5.262688, 11.985196], [2.634299, 6.948737, 11.59576], [-2.636293, 3.072197, 11.05985], [-0.879676, 4.69969, 10.51775], [0.877101, 6.430099, 9.886192], [-0.87992, 2.517791, 9.393431], [-2.636948, 4.180335, 8.811501], [-0.880169, 5.823833, 8.31874], [0.876608, 7.554242, 7.687182], [-0.880575, 3.62593, 7.145081], [-2.637367, 5.305195, 6.609172], [-0.8805, 1.435438, 6.219736], [-2.637581, 3.019482, 5.116922], [-0.880432, 4.819628, 5.113852]]}}, {"cell": "Σ5(310) tilt boundary with one Al", "site": "in place of one Co, 0.0 Å from site 2, 14 neighbours at 2.56–2.80 Å and the next at 3.50", "energy_from_the_grain_eV": -0.254, "dft_version": "0.2.0", "k_mesh": [5, 4, 2], "energy_eV": -488028.2959178859, "stress_GPa": [[-0.4457, 0.0568, -0.0215], [0.0568, 0.6678, 0.0161], [-0.0215, 0.0161, 0.0937]], "total_site_moment_bohr_magnetons": 184.7, "start_made_by": "relaxation in the learned potential PET-OMat", "start_angstrom": {"symbols": ["Co", "Co", "Co", "Co", "Co", "Co", "Co", "Co", "Co", "Co", "Co", "Co", "Co", "Co", "Co", "Co", "Co", "Co", "Co", "Co", "Co", "Co", "Co", "Co", "Co", "Co", "Co", "Co", "Co", "Co", "Co", "Co", "Co", "Co", "Co", "Co", "Co", "Co", "Co", "Co", "Co", "Co", "Co", "Co", "Co", "Co", "Co", "Co", "Co", "Co", "Co", "Co", "Co", "Co", "Co", "Co", "Co", "Co", "Co", "Co", "Co", "Co", "Co", "Co", "Co", "Co", "Co", "Co", "Co", "Co", "Co", "Co", "Co", "Co", "Co", "Co", "Co", "Co", "Co", "Co", "Co", "Al", "Co", "Co", "Co", "Co", "Co", "Co", "Co", "Co", "Co", "Co", "Co", "Co", "Co", "Co"], "cell": [[3.5138, 5.555806, 0.0], [-7.0276, 5.555806, 0.0], [0.0, 1.111161, 18.178242]], "positions": [[-2.627848, 10.803909, 14.201325], [-0.882523, 6.926037, 14.581798], [-2.63358, 8.621571, 15.132293], [-4.402845, 4.704154, 15.699517], [-6.145488, 6.42187, 16.305025], [-0.876605, 8.064697, 16.786244], [-2.636723, 9.732057, 17.370902], [-4.394595, 5.845916, 17.916151], [-2.635424, 6.412428, 0.314041], [-0.879844, 8.077699, 0.856128], [-2.636164, 9.746682, 1.429401], [-0.87948, 5.834959, 1.921341], [-2.636121, 7.558136, 2.53786], [-0.879196, 9.190515, 3.086772], [-6.150649, 5.318609, 3.629448], [-0.879397, 7.004558, 4.013661], [-2.63944, 7.444777, 13.095573], [-0.877045, 9.221816, 13.092045], [-2.627585, 10.812845, 11.990738], [-0.88217, 6.936791, 11.603931], [-2.633551, 8.626771, 11.060514], [-4.402351, 4.704465, 10.502996], [-2.639646, 6.435627, 9.883955], [-0.876846, 8.073705, 9.40125], [-2.635777, 9.737729, 8.80767], [-4.394327, 5.829207, 8.31409], [-2.635086, 7.556774, 7.68595], [-0.879089, 9.183983, 7.146797], [-6.150693, 5.310441, 6.608178], [-0.87708, 6.993837, 6.223101], [-2.636383, 8.579711, 5.119384], [-4.393123, 4.823946, 5.117515], [0.906738, 5.265069, 14.205109], [-4.394188, 6.940271, 14.590154], [0.901979, 3.071962, 15.14227], [-4.378941, 10.264554, 15.692199], [0.87827, 6.422556, 16.307451], [-4.396042, 8.068087, 16.791019], [0.881174, 4.181312, 17.368312], [2.636753, 5.847316, 17.913978], [-6.150975, 6.416205, 0.312498], [-4.392999, 8.079113, 0.857785], [0.877242, 4.190921, 1.427415], [-4.393191, 5.835467, 1.922446], [0.877108, 2.002599, 2.538398], [-4.393412, 9.190708, 3.087128], [0.876272, 5.318093, 3.627877], [-4.392857, 7.004962, 4.013097], [-6.162118, 7.42389, 13.095363], [-4.397875, 9.224834, 13.091914], [0.90687, 5.274727, 11.987604], [-4.394341, 6.949895, 11.59597], [0.901108, 3.077655, 11.050563], [-4.379092, 10.264859, 10.509934], [-6.145218, 6.4309, 9.882788], [-4.395663, 8.077412, 9.396075], [0.881921, 4.186621, 8.810309], [2.637563, 5.830991, 8.317085], [0.876986, 2.004393, 7.68787], [-4.392212, 9.185959, 7.145981], [0.876608, 5.309762, 6.611247], [-4.392759, 6.996932, 6.221504], [0.877182, 3.023201, 5.119384], [2.632741, 4.825025, 5.116939], [-2.670641, 5.265671, 14.204265], [2.639674, 6.926509, 14.608143], [-2.660011, 3.066482, 15.142351], [-0.881688, 4.719183, 15.697925], [-2.639682, 6.426757, 16.303627], [-0.877599, 2.51759, 16.787097], [-2.63921, 4.18062, 17.369785], [-0.880185, 5.840804, 17.907109], [0.878466, 6.414914, 0.311047], [-0.879728, 2.522813, 0.855958], [-2.636077, 4.190009, 1.428222], [2.634164, 5.834863, 1.922819], [0.876897, 7.557519, 2.537805], [-0.879684, 3.634814, 3.085711], [-2.636592, 5.318282, 3.628599], [-0.879785, 1.449633, 4.013238], [0.892451, 7.43571, 13.095589], [-0.877022, 3.780588, 13.093142], [-2.669043, 5.275229, 11.98757], [2.63953, 6.936121, 11.578005], [-2.658595, 3.072475, 11.05074], [-0.881056, 4.719423, 10.504874], [0.878329, 6.431398, 9.880891], [-0.877421, 2.526805, 9.399948], [-2.639106, 4.185997, 8.808688], [-0.880225, 5.824443, 8.323452], [0.878455, 7.558684, 7.690434], [-0.87946, 3.630041, 7.147724], [-2.636283, 5.309772, 6.609205], [-0.879879, 1.440659, 6.222009], [-2.63652, 3.023231, 5.11915], [-0.879469, 4.823289, 5.117135]]}, "relaxed_by_dft_angstrom": {"symbols": ["Co", "Co", "Co", "Co", "Co", "Co", "Co", "Co", "Co", "Co", "Co", "Co", "Co", "Co", "Co", "Co", "Co", "Co", "Co", "Co", "Co", "Co", "Co", "Co", "Co", "Co", "Co", "Co", "Co", "Co", "Co", "Co", "Co", "Co", "Co", "Co", "Co", "Co", "Co", "Co", "Co", "Co", "Co", "Co", "Co", "Co", "Co", "Co", "Co", "Co", "Co", "Co", "Co", "Co", "Co", "Co", "Co", "Co", "Co", "Co", "Co", "Co", "Co", "Co", "Co", "Co", "Co", "Co", "Co", "Co", "Co", "Co", "Co", "Co", "Co", "Co", "Co", "Co", "Co", "Co", "Co", "Al", "Co", "Co", "Co", "Co", "Co", "Co", "Co", "Co", "Co", "Co", "Co", "Co", "Co", "Co"], "cell": [[3.5138, 5.555806, 0.0], [-7.0276, 5.555806, 0.0], [0.0, 1.111161, 18.178242]], "positions": [[-2.62521, 10.800951, 14.205924], [-0.888628, 6.928326, 14.585114], [-2.632706, 8.62419, 15.137748], [-4.400751, 4.700546, 15.699411], [-6.14559, 6.423452, 16.303681], [-0.879707, 8.064039, 16.792203], [-2.636281, 9.732828, 17.375028], [-4.394125, 5.846327, 17.916167], [-2.635493, 6.412551, 0.31512], [-0.879427, 8.077986, 0.858795], [-2.636646, 9.746875, 1.431083], [-0.878905, 5.83431, 1.920563], [-2.635896, 7.556956, 2.539506], [-0.880557, 9.189924, 3.088863], [-6.15112, 5.317749, 3.630123], [-0.878879, 7.00394, 4.01312], [-2.651652, 7.46682, 13.096147], [-0.876501, 9.228504, 13.091715], [-2.624878, 10.808345, 11.98551], [-0.888923, 6.935789, 11.602566], [-2.633171, 8.627724, 11.054355], [-4.400779, 4.699482, 10.501323], [-2.637835, 6.429352, 9.87944], [-0.879061, 8.072001, 9.39617], [-2.636067, 9.737082, 8.802577], [-4.394354, 5.830337, 8.313277], [-2.634178, 7.554958, 7.68356], [-0.878842, 9.185961, 7.143424], [-6.151527, 5.30942, 6.60821], [-0.875645, 6.997548, 6.222696], [-2.636049, 8.579863, 5.117194], [-4.393321, 4.828402, 5.116586], [0.913114, 5.26849, 14.200146], [-4.385644, 6.946485, 14.605119], [0.903724, 3.074815, 15.140031], [-4.380098, 10.269215, 15.689712], [0.877814, 6.421599, 16.301432], [-4.393129, 8.071507, 16.798669], [0.882665, 4.18161, 17.366206], [2.636878, 5.848829, 17.911298], [-6.150864, 6.416876, 0.311765], [-4.393309, 8.080083, 0.860341], [0.877434, 4.189867, 1.428297], [-4.393577, 5.835111, 1.923066], [0.87675, 2.001959, 2.540571], [-4.39304, 9.189524, 3.089196], [0.877312, 5.315231, 3.626633], [-4.39309, 7.005364, 4.013334], [-6.11844, 7.398965, 13.095556], [-4.402561, 9.242459, 13.092648], [0.910639, 5.275401, 11.991088], [-4.385188, 6.953463, 11.582696], [0.903464, 3.078076, 11.052218], [-4.380517, 10.268526, 10.511691], [-6.145913, 6.430407, 9.884326], [-4.394694, 8.078979, 9.389592], [0.881534, 4.185949, 8.811445], [2.636527, 5.83192, 8.319469], [0.874664, 2.003342, 7.688336], [-4.394297, 9.186595, 7.14405], [0.877113, 5.307196, 6.61236], [-4.394586, 6.999178, 6.222448], [0.875493, 3.022334, 5.119526], [2.632119, 4.826512, 5.116688], [-2.678773, 5.271776, 14.198036], [2.639181, 6.948281, 14.592676], [-2.66202, 3.068879, 15.144174], [-0.881291, 4.717449, 15.695063], [-2.637933, 6.421235, 16.307409], [-0.876935, 2.515967, 16.791146], [-2.639544, 4.179378, 17.371096], [-0.87929, 5.839319, 17.907546], [0.878177, 6.413039, 0.309102], [-0.878775, 2.522511, 0.855396], [-2.635923, 4.18941, 1.429796], [2.633885, 5.834603, 1.921652], [0.877398, 7.557078, 2.538697], [-0.879494, 3.634105, 3.088871], [-2.635756, 5.31634, 3.62805], [-0.880873, 1.448777, 4.012854], [0.863846, 7.437213, 13.096168], [-0.873379, 3.722664, 13.095229], [-2.677072, 5.279273, 11.99214], [2.63871, 6.953382, 11.596272], [-2.662207, 3.072182, 11.047905], [-0.882006, 4.71643, 10.503662], [0.877152, 6.428346, 9.886306], [-0.877486, 2.522308, 9.397144], [-2.639938, 4.184793, 8.805622], [-0.879716, 5.822826, 8.32125], [0.877831, 7.555952, 7.692885], [-0.880482, 3.629319, 7.147967], [-2.635102, 5.309734, 6.607348], [-0.882818, 1.440643, 6.22223], [-2.636313, 3.024409, 5.117465], [-0.877687, 4.826782, 5.117206]]}}, {"cell": "Σ5(310) tilt boundary with one Al", "site": "in place of one Co, 0.0 Å from site 5, 12 neighbours at 2.39–2.94 Å and the next at 3.49", "energy_from_the_grain_eV": -0.053, "dft_version": "0.2.0", "k_mesh": [5, 4, 2], "energy_eV": -488028.0945473669, "stress_GPa": [[-0.3541, 0.0548, -0.0206], [0.0548, 0.7056, 0.2629], [-0.0206, 0.2629, 0.061]], "total_site_moment_bohr_magnetons": 184.59, "start_made_by": "relaxation in the learned potential PET-OMat", "start_angstrom": {"symbols": ["Co", "Co", "Co", "Co", "Co", "Co", "Co", "Co", "Co", "Co", "Co", "Co", "Co", "Co", "Co", "Co", "Co", "Co", "Co", "Co", "Co", "Co", "Co", "Co", "Co", "Co", "Co", "Co", "Co", "Co", "Co", "Co", "Co", "Al", "Co", "Co", "Co", "Co", "Co", "Co", "Co", "Co", "Co", "Co", "Co", "Co", "Co", "Co", "Co", "Co", "Co", "Co", "Co", "Co", "Co", "Co", "Co", "Co", "Co", "Co", "Co", "Co", "Co", "Co", "Co", "Co", "Co", "Co", "Co", "Co", "Co", "Co", "Co", "Co", "Co", "Co", "Co", "Co", "Co", "Co", "Co", "Co", "Co", "Co", "Co", "Co", "Co", "Co", "Co", "Co", "Co", "Co", "Co", "Co", "Co", "Co"], "cell": [[3.5138, 5.555806, 0.0], [-7.0276, 5.555806, 0.0], [0.0, 1.111161, 18.178242]], "positions": [[-2.682897, 10.78687, 14.193876], [-0.873028, 6.939797, 14.589426], [-2.612555, 8.622778, 15.135915], [-4.392301, 4.64523, 15.668432], [-6.190218, 6.390317, 16.321085], [-0.871504, 8.060563, 16.796546], [-2.633168, 9.719939, 17.366609], [-4.392228, 5.834545, 17.891454], [-2.628868, 6.406381, 0.317825], [-0.875762, 8.074641, 0.858337], [-2.635489, 9.736628, 1.425274], [-0.8767, 5.827939, 1.92488], [-2.636833, 7.552307, 2.538148], [-0.879548, 9.186253, 3.088418], [-6.149516, 5.311864, 3.624461], [-0.881751, 7.002226, 4.014736], [-2.623452, 7.436964, 13.082071], [-0.876062, 9.259728, 13.099365], [-2.626308, 10.841056, 11.986652], [-0.874555, 6.970072, 11.591528], [-2.627069, 8.650449, 11.055819], [-4.388964, 4.724505, 10.516124], [-2.632475, 6.45031, 9.886543], [-0.87629, 8.093685, 9.393198], [-2.634601, 9.754816, 8.813177], [-4.392307, 5.842273, 8.319658], [-2.636063, 7.570798, 7.689539], [-0.879386, 9.196051, 7.147735], [-6.149223, 5.321192, 6.610074], [-0.879624, 7.004097, 6.223609], [-2.636051, 8.582284, 5.119759], [-4.393769, 4.827347, 5.117298], [0.880368, 5.251806, 14.192286], [-4.396826, 6.909219, 14.604865], [0.840385, 3.073029, 15.132929], [-4.409155, 10.220456, 15.685746], [0.881178, 6.408248, 16.299296], [-4.397916, 8.073197, 16.840596], [0.87123, 4.166094, 17.378725], [2.631331, 5.827957, 17.91191], [-6.157521, 6.403433, 0.318632], [-4.393743, 8.066698, 0.856668], [0.878113, 4.180488, 1.438269], [-4.393533, 5.823737, 1.914755], [0.877744, 1.994768, 2.538894], [-4.39292, 9.186744, 3.093459], [0.876493, 5.315187, 3.631804], [-4.392882, 6.998936, 4.011164], [-6.161219, 7.438988, 13.080533], [-4.391366, 9.256553, 13.037455], [0.875993, 5.281354, 11.981897], [-4.391755, 6.986416, 11.577341], [0.873245, 3.093825, 11.054442], [-4.389387, 10.274632, 10.521243], [-6.1519, 6.450524, 9.883987], [-4.391324, 8.094057, 9.394923], [0.8782, 4.198585, 8.814145], [2.634727, 5.840296, 8.319406], [0.879029, 2.015817, 7.688473], [-4.392172, 9.196619, 7.14781], [0.876664, 5.319653, 6.608377], [-4.391878, 7.005402, 6.221255], [0.877331, 3.026937, 5.119771], [2.636037, 4.82826, 5.118335], [-2.591779, 5.232143, 14.203207], [2.632181, 6.927982, 14.586343], [-2.620473, 3.05216, 15.137976], [-0.861499, 4.68809, 15.691248], [-2.598676, 6.40268, 16.323174], [-0.879832, 2.498868, 16.802455], [-2.632826, 4.169689, 17.364548], [-0.877966, 5.832281, 17.916374], [0.878236, 6.403271, 0.315361], [-0.882972, 2.51538, 0.863482], [-2.6376, 4.18383, 1.426342], [2.631573, 5.824284, 1.925041], [0.876896, 7.552112, 2.541912], [-0.880006, 3.630925, 3.089761], [-2.638057, 5.313225, 3.625239], [-0.877479, 1.446059, 4.014575], [0.876922, 7.444545, 13.094041], [-0.881147, 3.691028, 13.082821], [-2.639747, 5.281775, 11.99299], [2.629144, 6.970841, 11.588453], [-2.637125, 3.091225, 11.061238], [-0.884204, 4.721012, 10.518997], [0.877848, 6.447804, 9.8832], [-0.881987, 2.537735, 9.392202], [-2.636292, 4.198411, 8.811641], [-0.879303, 5.839923, 8.319395], [0.877356, 7.570537, 7.68717], [-0.879045, 3.640474, 7.147624], [-2.637779, 5.320484, 6.609744], [-0.878226, 1.448879, 6.224033], [-2.637036, 3.025671, 5.120116], [-0.882137, 4.827659, 5.117831]]}, "relaxed_by_dft_angstrom": {"symbols": ["Co", "Co", "Co", "Co", "Co", "Co", "Co", "Co", "Co", "Co", "Co", "Co", "Co", "Co", "Co", "Co", "Co", "Co", "Co", "Co", "Co", "Co", "Co", "Co", "Co", "Co", "Co", "Co", "Co", "Co", "Co", "Co", "Co", "Al", "Co", "Co", "Co", "Co", "Co", "Co", "Co", "Co", "Co", "Co", "Co", "Co", "Co", "Co", "Co", "Co", "Co", "Co", "Co", "Co", "Co", "Co", "Co", "Co", "Co", "Co", "Co", "Co", "Co", "Co", "Co", "Co", "Co", "Co", "Co", "Co", "Co", "Co", "Co", "Co", "Co", "Co", "Co", "Co", "Co", "Co", "Co", "Co", "Co", "Co", "Co", "Co", "Co", "Co", "Co", "Co", "Co", "Co", "Co", "Co", "Co", "Co"], "cell": [[3.5138, 5.555806, 0.0], [-7.0276, 5.555806, 0.0], [0.0, 1.111161, 18.178242]], "positions": [[-2.703959, 10.779673, 14.200997], [-0.863813, 6.941835, 14.598277], [-2.60995, 8.621798, 15.134279], [-4.393844, 4.657311, 15.666553], [-6.180445, 6.396748, 16.312824], [-0.869754, 8.068257, 16.810077], [-2.633445, 9.718263, 17.368262], [-4.392183, 5.831182, 17.89613], [-2.627614, 6.406142, 0.319541], [-0.875796, 8.074853, 0.860366], [-2.635321, 9.73444, 1.42436], [-0.877389, 5.82613, 1.926602], [-2.637372, 7.549594, 2.53929], [-0.879499, 9.184731, 3.090493], [-6.149792, 5.308873, 3.624513], [-0.884181, 7.002112, 4.013715], [-2.578029, 7.440371, 13.08161], [-0.856862, 9.265283, 13.096863], [-2.635896, 10.841862, 11.991236], [-0.861771, 6.971625, 11.57652], [-2.62512, 8.653334, 11.059503], [-4.389385, 4.731137, 10.52254], [-2.634774, 6.45381, 9.887923], [-0.875993, 8.098165, 9.390495], [-2.634265, 9.754031, 8.813358], [-4.392624, 5.841929, 8.31974], [-2.637051, 7.571197, 7.68784], [-0.880109, 9.197686, 7.145466], [-6.149198, 5.320571, 6.611127], [-0.881828, 7.005447, 6.222369], [-2.636509, 8.582582, 5.121091], [-4.394939, 4.830114, 5.117331], [0.886523, 5.24596, 14.193358], [-4.398584, 6.915307, 14.546917], [0.841749, 3.069247, 15.134395], [-4.413281, 10.207765, 15.70084], [0.881161, 6.408748, 16.303753], [-4.395381, 8.060844, 16.835613], [0.871922, 4.163112, 17.385762], [2.634346, 5.826759, 17.913114], [-6.157361, 6.402261, 0.321062], [-4.392197, 8.065481, 0.856241], [0.878363, 4.17982, 1.436197], [-4.392707, 5.822237, 1.917062], [0.878642, 1.993237, 2.540119], [-4.394646, 9.186862, 3.092664], [0.877972, 5.314464, 3.632757], [-4.392971, 6.999306, 4.011144], [-6.20965, 7.443259, 13.080229], [-4.400114, 9.231363, 13.030181], [0.87594, 5.280509, 11.979732], [-4.39357, 6.991676, 11.605375], [0.86954, 3.092268, 11.051428], [-4.392018, 10.270011, 10.517366], [-6.149341, 6.450607, 9.886346], [-4.391106, 8.091125, 9.399153], [0.877445, 4.197971, 8.811004], [2.636904, 5.839842, 8.318485], [0.87883, 2.015724, 7.68755], [-4.392835, 9.19709, 7.149976], [0.877909, 5.321517, 6.607451], [-4.393627, 7.00706, 6.221825], [0.878014, 3.028735, 5.11808], [2.637625, 4.825802, 5.120375], [-2.576226, 5.233497, 14.210959], [2.628064, 6.929883, 14.598819], [-2.622158, 3.055544, 15.139608], [-0.854312, 4.677062, 15.697692], [-2.606914, 6.408835, 16.313343], [-0.883226, 2.501982, 16.818434], [-2.631307, 4.171568, 17.365935], [-0.879119, 5.833581, 17.913388], [0.877391, 6.403956, 0.317894], [-0.882806, 2.517194, 0.865059], [-2.637588, 4.183463, 1.428051], [2.632187, 5.824977, 1.925607], [0.877467, 7.550278, 2.545114], [-0.878576, 3.629805, 3.092886], [-2.637632, 5.309632, 3.627032], [-0.875358, 1.443973, 4.013959], [0.88213, 7.443666, 13.097224], [-0.891111, 3.700893, 13.065873], [-2.634318, 5.289939, 11.993139], [2.619492, 6.968031, 11.569684], [-2.63774, 3.095299, 11.062805], [-0.883884, 4.719531, 10.516224], [0.876709, 6.445656, 9.875402], [-0.884206, 2.539097, 9.386041], [-2.638355, 4.199041, 8.810792], [-0.882387, 5.840903, 8.31789], [0.876439, 7.571227, 7.684211], [-0.880525, 3.642367, 7.145212], [-2.638507, 5.3197, 6.609775], [-0.87771, 1.449961, 6.222783], [-2.638195, 3.025349, 5.118991], [-0.881532, 4.82986, 5.118822]]}}, {"cell": "Σ5(310) tilt boundary with one Al", "site": "in place of one Co, 0.1 Å from site 1, 10 neighbours at 2.39–2.53 Å and the next at 3.40", "energy_from_the_grain_eV": 0.027, "dft_version": "0.2.0", "k_mesh": [5, 4, 2], "energy_eV": -488028.01230131305, "stress_GPa": [[-0.3326, 0.0509, -0.0147], [0.0509, 0.8042, 0.0111], [-0.0147, 0.0111, -0.0832]], "total_site_moment_bohr_magnetons": 184.56, "start_made_by": "relaxation in the learned potential PET-OMat", "start_angstrom": {"symbols": ["Co", "Co", "Co", "Co", "Co", "Co", "Co", "Co", "Co", "Co", "Co", "Co", "Co", "Co", "Co", "Co", "Co", "Co", "Co", "Co", "Co", "Co", "Co", "Co", "Co", "Co", "Co", "Co", "Co", "Co", "Co", "Co", "Co", "Co", "Co", "Co", "Co", "Co", "Co", "Co", "Co", "Co", "Co", "Co", "Co", "Co", "Co", "Co", "Co", "Co", "Co", "Co", "Co", "Co", "Co", "Co", "Co", "Co", "Co", "Co", "Co", "Co", "Co", "Co", "Co", "Co", "Co", "Co", "Co", "Co", "Co", "Co", "Co", "Co", "Co", "Co", "Co", "Co", "Co", "Co", "Al", "Co", "Co", "Co", "Co", "Co", "Co", "Co", "Co", "Co", "Co", "Co", "Co", "Co", "Co", "Co"], "cell": [[3.5138, 5.555806, 0.0], [-7.0276, 5.555806, 0.0], [0.0, 1.111161, 18.178242]], "positions": [[-2.652062, 10.81556, 14.20273], [-0.895687, 6.921044, 14.643611], [-2.641321, 8.622513, 15.125482], [-4.407117, 4.705001, 15.682698], [-6.146677, 6.428023, 16.299316], [-0.89028, 8.068036, 16.803344], [-2.637257, 9.733985, 17.368583], [-4.392998, 5.839941, 17.919245], [-2.640854, 6.409293, 0.312363], [-0.881493, 8.078476, 0.862321], [-2.636329, 9.745381, 1.429048], [-0.880452, 5.833012, 1.921293], [-2.637295, 7.55599, 2.538006], [-0.881239, 9.189069, 3.088967], [-6.152624, 5.319019, 3.627812], [-0.879812, 7.004167, 4.014218], [-2.599244, 7.411004, 13.0954], [-0.953772, 9.300333, 13.09249], [-2.651907, 10.825935, 11.988488], [-0.895516, 6.930559, 11.541771], [-2.64131, 8.628543, 11.068156], [-4.406662, 4.706117, 10.519664], [-2.640411, 6.428502, 9.901634], [-0.891614, 8.077755, 9.383603], [-2.636157, 9.740134, 8.810425], [-4.393041, 5.824548, 8.311152], [-2.639995, 7.554759, 7.687932], [-0.881421, 9.18477, 7.140212], [-6.150622, 5.310625, 6.609878], [-0.878753, 6.993539, 6.224178], [-2.637041, 8.57893, 5.120592], [-4.396943, 4.824935, 5.114972], [0.900378, 5.257004, 14.204251], [-4.395316, 6.935016, 14.557491], [0.892891, 3.082326, 15.125323], [-4.386429, 10.258267, 15.695231], [0.878619, 6.415114, 16.309207], [-4.389674, 8.059461, 16.787739], [0.881223, 4.176352, 17.369745], [2.637599, 5.845601, 17.915392], [-6.144258, 6.413341, 0.31668], [-4.391712, 8.077342, 0.856515], [0.878731, 4.191405, 1.427241], [-4.393528, 5.833413, 1.92393], [0.877779, 2.003257, 2.53892], [-4.392992, 9.190878, 3.087349], [0.878186, 5.318814, 3.627054], [-4.39359, 7.005327, 4.012877], [-6.190662, 7.436946, 13.095068], [-4.382335, 9.211535, 13.092808], [0.900401, 5.265505, 11.987648], [-4.394879, 6.944074, 11.629096], [0.894032, 3.087766, 11.066941], [-4.386224, 10.259862, 10.50645], [-6.145841, 6.438342, 9.887689], [-4.389381, 8.069908, 9.400026], [0.882559, 4.183067, 8.808879], [2.639256, 5.830239, 8.316187], [0.883391, 2.004022, 7.683188], [-4.389895, 9.185456, 7.147449], [0.877682, 5.310564, 6.612379], [-4.392178, 6.996281, 6.220226], [0.877952, 3.023794, 5.119567], [2.633325, 4.825248, 5.117816], [-2.63979, 5.222117, 14.200472], [2.653806, 6.945325, 14.654147], [-2.641961, 3.078232, 15.225778], [-0.869121, 4.696135, 15.679626], [-2.639494, 6.419022, 16.285913], [-0.870584, 2.515165, 16.810371], [-2.63866, 4.182223, 17.372288], [-0.882982, 5.841742, 17.911526], [0.876778, 6.415186, 0.313143], [-0.87949, 2.5263, 0.863102], [-2.63761, 4.192412, 1.437226], [2.635192, 5.836186, 1.921979], [0.876983, 7.557544, 2.539597], [-0.878281, 3.634363, 3.08797], [-2.636944, 5.317932, 3.631692], [-0.879029, 1.449475, 4.014565], [0.880209, 7.515589, 13.093831], [-0.815725, 3.760666, 13.091982], [-2.63747, 5.231454, 11.991192], [2.653513, 6.956252, 11.531173], [-2.642065, 3.084762, 10.965123], [-0.868386, 4.69747, 10.520524], [0.879075, 6.425783, 9.879047], [-0.869334, 2.526118, 9.376178], [-2.638855, 4.187716, 8.804726], [-0.883417, 5.825821, 8.320593], [0.876819, 7.559427, 7.688712], [-0.879319, 3.633068, 7.139965], [-2.637622, 5.313301, 6.598469], [-0.878783, 1.441815, 6.223348], [-2.63713, 3.024209, 5.120446], [-0.876569, 4.824971, 5.114865]]}, "relaxed_by_dft_angstrom": {"symbols": ["Co", "Co", "Co", "Co", "Co", "Co", "Co", "Co", "Co", "Co", "Co", "Co", "Co", "Co", "Co", "Co", "Co", "Co", "Co", "Co", "Co", "Co", "Co", "Co", "Co", "Co", "Co", "Co", "Co", "Co", "Co", "Co", "Co", "Co", "Co", "Co", "Co", "Co", "Co", "Co", "Co", "Co", "Co", "Co", "Co", "Co", "Co", "Co", "Co", "Co", "Co", "Co", "Co", "Co", "Co", "Co", "Co", "Co", "Co", "Co", "Co", "Co", "Co", "Co", "Co", "Co", "Co", "Co", "Co", "Co", "Co", "Co", "Co", "Co", "Co", "Co", "Co", "Co", "Co", "Co", "Al", "Co", "Co", "Co", "Co", "Co", "Co", "Co", "Co", "Co", "Co", "Co", "Co", "Co", "Co", "Co"], "cell": [[3.5138, 5.555806, 0.0], [-7.0276, 5.555806, 0.0], [0.0, 1.111161, 18.178242]], "positions": [[-2.644636, 10.826626, 14.203963], [-0.897813, 6.912522, 14.636962], [-2.635426, 8.627904, 15.12152], [-4.406423, 4.707603, 15.689108], [-6.148551, 6.431221, 16.304111], [-0.893221, 8.069622, 16.806444], [-2.637559, 9.733203, 17.367947], [-4.394563, 5.840463, 17.916308], [-2.640761, 6.410843, 0.313768], [-0.882299, 8.079194, 0.861239], [-2.63556, 9.746566, 1.431131], [-0.880184, 5.833634, 1.921176], [-2.636572, 7.556487, 2.540394], [-0.881373, 9.188816, 3.090171], [-6.152332, 5.318514, 3.629796], [-0.880924, 7.003814, 4.01497], [-2.614111, 7.393242, 13.095836], [-0.952445, 9.267682, 13.095389], [-2.644395, 10.83523, 11.986943], [-0.899346, 6.919502, 11.550398], [-2.635607, 8.631595, 11.071595], [-4.407102, 4.706772, 10.512539], [-2.640516, 6.426709, 9.891361], [-0.896403, 8.077181, 9.380302], [-2.63794, 9.737149, 8.809344], [-4.394746, 5.822772, 8.311652], [-2.64028, 7.55162, 7.683758], [-0.883977, 9.186198, 7.139594], [-6.15017, 5.310326, 6.60809], [-0.876097, 6.995322, 6.225118], [-2.63695, 8.57935, 5.119204], [-4.39612, 4.827182, 5.113925], [0.899621, 5.263247, 14.198664], [-4.393313, 6.946845, 14.579092], [0.889382, 3.089462, 15.126343], [-4.382898, 10.260146, 15.697179], [0.879854, 6.412166, 16.307307], [-4.389303, 8.06519, 16.791099], [0.882899, 4.178842, 17.370245], [2.638045, 5.846006, 17.915889], [-6.143961, 6.415669, 0.316736], [-4.391032, 8.078454, 0.860675], [0.878632, 4.190906, 1.429934], [-4.393198, 5.833485, 1.924608], [0.878616, 2.002579, 2.541292], [-4.393262, 9.190916, 3.089436], [0.878585, 5.31811, 3.62649], [-4.39237, 7.005714, 4.01271], [-6.169762, 7.442915, 13.096304], [-4.366265, 9.232863, 13.092484], [0.899606, 5.272054, 11.989588], [-4.393255, 6.953465, 11.610062], [0.890508, 3.093575, 11.068334], [-4.381842, 10.25899, 10.503559], [-6.146688, 6.439177, 9.882621], [-4.389155, 8.072156, 9.396179], [0.883525, 4.183874, 8.809194], [2.638419, 5.828971, 8.314608], [0.881967, 2.004376, 7.681148], [-4.389754, 9.185246, 7.142767], [0.878827, 5.308811, 6.61149], [-4.394566, 6.996863, 6.220167], [0.877806, 3.024199, 5.117131], [2.633314, 4.827211, 5.117484], [-2.647746, 5.219625, 14.201048], [2.655011, 6.945239, 14.644243], [-2.643782, 3.075496, 15.214048], [-0.874151, 4.695867, 15.687598], [-2.638485, 6.420132, 16.295668], [-0.867361, 2.517602, 16.811704], [-2.638699, 4.181293, 17.375763], [-0.880762, 5.840986, 17.91084], [0.876418, 6.415001, 0.311856], [-0.878362, 2.525662, 0.862848], [-2.638728, 4.191269, 1.434723], [2.634651, 5.837032, 1.921975], [0.876124, 7.558284, 2.540926], [-0.878518, 3.634802, 3.089322], [-2.635817, 5.316262, 3.631411], [-0.879519, 1.450313, 4.013435], [0.875885, 7.524342, 13.093394], [-0.82784, 3.728497, 13.094164], [-2.647529, 5.228541, 11.990978], [2.656608, 6.95253, 11.543019], [-2.64437, 3.080662, 10.975139], [-0.874402, 4.694183, 10.51427], [0.879675, 6.422026, 9.879792], [-0.864909, 2.5256, 9.376257], [-2.639489, 4.184367, 8.801924], [-0.881547, 5.822793, 8.31971], [0.876903, 7.559737, 7.688379], [-0.87913, 3.632309, 7.140023], [-2.638029, 5.309308, 6.602983], [-0.882239, 1.443358, 6.222167], [-2.637598, 3.025711, 5.115225], [-0.875882, 4.82663, 5.115809]]}}, {"cell": "clean Σ5(100) twist boundary", "dft_version": "0.2.0", "k_mesh": [4, 4, 2], "energy_eV": -513145.8008726877, "stress_GPa": [[2.1205, -0.0032, 0.052], [-0.0032, 2.1253, -0.1039], [0.052, -0.1039, 0.7762]], "total_site_moment_bohr_magnetons": 195.7, "start_made_by": "relaxation in the learned potential PET-OMat", "start_angstrom": {"symbols": ["Co", "Co", "Co", "Co", "Co", "Co", "Co", "Co", "Co", "Co", "Co", "Co", "Co", "Co", "Co", "Co", "Co", "Co", "Co", "Co", "Co", "Co", "Co", "Co", "Co", "Co", "Co", "Co", "Co", "Co", "Co", "Co", "Co", "Co", "Co", "Co", "Co", "Co", "Co", "Co", "Co", "Co", "Co", "Co", "Co", "Co", "Co", "Co", "Co", "Co", "Co", "Co", "Co", "Co", "Co", "Co", "Co", "Co", "Co", "Co", "Co", "Co", "Co", "Co", "Co", "Co", "Co", "Co", "Co", "Co", "Co", "Co", "Co", "Co", "Co", "Co", "Co", "Co", "Co", "Co", "Co", "Co", "Co", "Co", "Co", "Co", "Co", "Co", "Co", "Co", "Co", "Co", "Co", "Co", "Co", "Co", "Co", "Co", "Co", "Co"], "cell": [[7.453895, -2.484632, 0.0], [2.484632, 7.453895, 0.0], [0.041411, -0.082821, 18.012229]], "positions": [[7.555285, 2.411191, 14.566749], [2.457577, 2.412761, 14.564645], [2.53662, 4.83325, 14.547994], [4.999454, 2.428413, 14.39701], [7.508661, -0.006897, 14.579157], [8.761604, 3.664341, 16.238944], [3.777966, 3.635213, 16.248772], [6.243269, 1.19243, 16.242713], [1.264661, 1.160509, 16.253542], [1.291151, 3.660859, 16.351185], [2.486001, 7.464932, 0.010518], [7.440442, 0.000803, 0.009139], [7.444361, 2.511895, 0.010707], [2.500426, 2.479785, 0.010321], [2.503322, 4.995065, 0.011922], [1.223394, 1.243916, 1.786878], [1.245772, 3.738006, 1.681547], [8.720062, 3.747938, 1.788441], [3.739682, 3.717143, 1.787354], [6.204811, 1.275381, 1.787699], [2.422438, 2.496818, 3.469056], [2.486878, 4.914631, 3.468794], [2.488417, 7.46432, 3.637353], [7.458682, 0.075435, 3.467399], [7.521989, 2.493816, 3.467871], [2.769241, 5.7717, 12.472725], [7.165768, -0.792041, 12.474829], [6.664953, 2.788164, 12.49148], [8.703415, 1.23207, 12.642464], [3.291428, 2.215989, 12.460317], [6.980185, 1.015601, 10.80053], [1.482067, 2.015431, 10.790702], [8.460918, 2.968712, 10.796761], [2.963584, 3.974241, 10.785932], [7.464391, -2.47404, 10.688289], [8.698516, 1.25148, 9.016727], [3.215246, 2.239615, 9.018106], [2.741839, 5.705359, 9.016538], [7.203685, -0.715155, 9.016925], [6.733015, 2.747258, 9.015323], [2.964139, 3.974005, 7.240367], [4.972838, 2.495453, 7.345698], [6.980726, 1.01503, 7.238804], [1.48323, 2.018467, 7.239891], [8.462793, 2.970995, 7.239546], [7.170519, -0.787765, 5.558189], [6.658802, 2.782363, 5.558451], [8.699477, 1.253781, 5.389892], [3.285895, 2.209428, 5.559846], [2.773953, 5.778308, 5.559375], [2.586021, -0.073441, 14.566749], [7.426841, 4.897393, 14.564645], [5.021252, -0.136013, 14.547994], [2.514822, 7.397676, 14.39701], [5.024029, 4.962367, 14.579157], [3.792341, 1.17971, 16.238944], [6.262598, -1.33405, 16.248772], [3.758637, 6.161694, 16.242713], [6.233924, 3.645141, 16.253542], [6.260415, 6.145491, 16.351185], [4.970633, 2.495669, 0.010518], [4.95581, 4.970066, 0.009139], [2.475097, 0.027263, 0.010707], [7.469689, 4.964416, 0.010321], [4.987954, 0.025801, 0.011922], [6.192657, 3.728548, 1.786878], [6.215035, 6.222638, 1.681547], [3.750799, 1.263307, 1.788441], [6.224313, -1.25212, 1.787354], [3.720179, 6.244645, 1.787699], [7.391701, 4.98145, 3.469056], [4.97151, -0.054632, 3.468794], [4.973049, 2.495057, 3.637353], [4.97405, 5.044698, 3.467399], [2.552725, 0.009185, 3.467871], [5.253872, 0.802436, 12.472725], [4.681136, 4.177223, 12.474829], [1.69569, 0.303532, 12.49148], [3.734152, -1.252562, 12.642464], [8.260691, 4.700621, 12.460317], [4.495553, 5.984865, 10.80053], [6.451331, 4.500063, 10.790702], [3.491655, 0.48408, 10.796761], [5.448216, -0.995022, 10.785932], [4.979759, 2.495223, 10.688289], [3.729253, -1.233151, 9.016727], [8.184509, 4.724247, 9.018106], [5.226471, 0.736095, 9.016538], [4.719053, 4.254109, 9.016925], [1.763752, 0.262626, 9.015323], [5.448771, -0.995259, 7.240367], [7.45747, -2.473811, 7.345698], [4.496095, 5.984294, 7.238804], [6.452494, 4.503098, 7.239891], [3.49353, 0.486364, 7.239546], [4.685887, 4.181498, 5.558189], [1.689539, 0.297731, 5.558451], [3.730213, -1.230851, 5.389892], [8.255159, 4.69406, 5.559846], [5.258585, 0.809045, 5.559375]]}, "relaxed_by_dft_angstrom": {"symbols": ["Co", "Co", "Co", "Co", "Co", "Co", "Co", "Co", "Co", "Co", "Co", "Co", "Co", "Co", "Co", "Co", "Co", "Co", "Co", "Co", "Co", "Co", "Co", "Co", "Co", "Co", "Co", "Co", "Co", "Co", "Co", "Co", "Co", "Co", "Co", "Co", "Co", "Co", "Co", "Co", "Co", "Co", "Co", "Co", "Co", "Co", "Co", "Co", "Co", "Co", "Co", "Co", "Co", "Co", "Co", "Co", "Co", "Co", "Co", "Co", "Co", "Co", "Co", "Co", "Co", "Co", "Co", "Co", "Co", "Co", "Co", "Co", "Co", "Co", "Co", "Co", "Co", "Co", "Co", "Co", "Co", "Co", "Co", "Co", "Co", "Co", "Co", "Co", "Co", "Co", "Co", "Co", "Co", "Co", "Co", "Co", "Co", "Co", "Co", "Co"], "cell": [[7.453895, -2.484632, 0.0], [2.484632, 7.453895, 0.0], [0.041411, -0.082821, 18.012229]], "positions": [[7.574829, 2.418711, 14.557733], [2.432145, 2.408647, 14.555177], [2.541164, 4.8124, 14.54188], [4.997622, 2.438359, 14.390403], [7.501468, 0.018266, 14.568661], [8.760157, 3.667073, 16.238679], [3.775393, 3.638, 16.252567], [6.242209, 1.196888, 16.241998], [1.262055, 1.164891, 16.256473], [1.288668, 3.663792, 16.35432], [2.48478, 7.466717, 0.010639], [7.432556, 0.006865, 0.010212], [7.447611, 2.520779, 0.010316], [2.496038, 2.474037, 0.010935], [2.510206, 4.99364, 0.011153], [1.222444, 1.245851, 1.785334], [1.245297, 3.739597, 1.678866], [8.720533, 3.748169, 1.787261], [3.738557, 3.717602, 1.785328], [6.205424, 1.27712, 1.787202], [2.399749, 2.491655, 3.476951], [2.492056, 4.89271, 3.477289], [2.486952, 7.46588, 3.64385], [7.45224, 0.099365, 3.477366], [7.544876, 2.500732, 3.477572], [2.786984, 5.782823, 12.481741], [7.147217, -0.809918, 12.484297], [6.650999, 2.804309, 12.497594], [8.710272, 1.224636, 12.649071], [3.307243, 2.195138, 12.470813], [6.981502, 1.012804, 10.800795], [1.482753, 2.0117, 10.786907], [8.463848, 2.965188, 10.797476], [2.965526, 3.969527, 10.783001], [7.465246, -2.477787, 10.685154], [8.699212, 1.249433, 9.016606], [3.215365, 2.22967, 9.017033], [2.750897, 5.702629, 9.016929], [7.196454, -0.715217, 9.016311], [6.736006, 2.75362, 9.016092], [2.965117, 3.972084, 7.241911], [4.973826, 2.494118, 7.348379], [6.981194, 1.015268, 7.239984], [1.482923, 2.017292, 7.241917], [8.464552, 2.970443, 7.240043], [7.152775, -0.802818, 5.550295], [6.644372, 2.799658, 5.549956], [8.699845, 1.251672, 5.383395], [3.301175, 2.189917, 5.549879], [2.793218, 5.792469, 5.549673], [2.605566, -0.06592, 14.557733], [7.401409, 4.893279, 14.555177], [5.025795, -0.156864, 14.54188], [2.51299, 7.407622, 14.390403], [5.016837, 4.987529, 14.568661], [3.790894, 1.182442, 16.238679], [6.260024, -1.331263, 16.252567], [3.757577, 6.166151, 16.241998], [6.231318, 3.649522, 16.256473], [6.257931, 6.148423, 16.35432], [4.969412, 2.497453, 0.010639], [4.947925, 4.976129, 0.010212], [2.478348, 0.036147, 0.010316], [7.465301, 4.958669, 0.010935], [4.994838, 0.024376, 0.011153], [6.191707, 3.730483, 1.785334], [6.21456, 6.224229, 1.678866], [3.751269, 1.263538, 1.787261], [6.223189, -1.251661, 1.785328], [3.720792, 6.246383, 1.787202], [7.369012, 4.976286, 3.476951], [4.976688, -0.076554, 3.477289], [4.971583, 2.496616, 3.64385], [4.967609, 5.068629, 3.477366], [2.575613, 0.016101, 3.477572], [5.271616, 0.813559, 12.481741], [4.662586, 4.159346, 12.484297], [1.681735, 0.319677, 12.497594], [3.741009, -1.259995, 12.649071], [8.276506, 4.679769, 12.470813], [4.49687, 5.982068, 10.800795], [6.452016, 4.496331, 10.786907], [3.494584, 0.480557, 10.797476], [5.450158, -0.999736, 10.783001], [4.980614, 2.491477, 10.685154], [3.729948, -1.235199, 9.016606], [8.184628, 4.714302, 9.017033], [5.235528, 0.733366, 9.016929], [4.711823, 4.254047, 9.016311], [1.766742, 0.268989, 9.016092], [5.449749, -0.99718, 7.241911], [7.458458, -2.475146, 7.348379], [4.496562, 5.984532, 7.239984], [6.452186, 4.501924, 7.241917], [3.495288, 0.485811, 7.240043], [4.668143, 4.166445, 5.550295], [1.675108, 0.315026, 5.549956], [3.730581, -1.232959, 5.383395], [8.270438, 4.674549, 5.549879], [5.27785, 0.823206, 5.549673]]}}, {"cell": "Σ5(100) twist boundary with one Al", "site": "in place of one Co, with the grains slid, 12 neighbours at 2.58–2.61 Å and the next at 3.43", "energy_from_the_grain_eV": -0.216, "dft_version": "0.2.0", "k_mesh": [4, 4, 2], "energy_eV": -508555.4534269415, "stress_GPa": [[1.779, -0.0028, 0.0439], [-0.0028, 1.782, -0.0893], [0.0439, -0.0893, 0.2694]], "total_site_moment_bohr_magnetons": 192.83, "start_made_by": "relaxation in the learned potential PET-OMat", "start_angstrom": {"symbols": ["Co", "Co", "Co", "Co", "Co", "Co", "Co", "Co", "Co", "Co", "Co", "Co", "Co", "Co", "Co", "Co", "Co", "Co", "Co", "Co", "Co", "Co", "Co", "Co", "Co", "Co", "Co", "Co", "Co", "Co", "Co", "Co", "Co", "Co", "Co", "Co", "Co", "Co", "Co", "Co", "Co", "Co", "Co", "Co", "Co", "Co", "Al", "Co", "Co", "Co", "Co", "Co", "Co", "Co", "Co", "Co", "Co", "Co", "Co", "Co", "Co", "Co", "Co", "Co", "Co", "Co", "Co", "Co", "Co", "Co", "Co", "Co", "Co", "Co", "Co", "Co", "Co", "Co", "Co", "Co", "Co", "Co", "Co", "Co", "Co", "Co", "Co", "Co", "Co", "Co", "Co", "Co", "Co", "Co", "Co", "Co", "Co", "Co", "Co", "Co"], "cell": [[7.453895, -2.484632, 0.0], [2.484632, 7.453895, 0.0], [0.041411, -0.082821, 18.012229]], "positions": [[7.691787, 1.920033, 14.558042], [2.758453, 1.846433, 14.542621], [2.766569, 4.396602, 14.396392], [5.269428, 1.991187, 14.578295], [7.794125, -0.548066, 14.563515], [8.99206, 3.139539, 16.252905], [4.002653, 3.182343, 16.251375], [6.479085, 0.667509, 16.258773], [1.536282, 0.682576, 16.357847], [1.550854, 3.170016, 16.246504], [2.715783, 6.960669, 0.00925], [7.684776, -0.464102, 0.011957], [7.717789, 1.992885, 0.015724], [2.7452, 2.005747, 0.013077], [2.738525, 4.48154, 0.013138], [1.491171, 0.757205, 1.683228], [1.502968, 3.25185, 1.791873], [8.961265, 3.219501, 1.786549], [3.958472, 3.263163, 1.784304], [6.438954, 0.741482, 1.784331], [2.696459, 1.939089, 3.481822], [2.739315, 4.462721, 3.637344], [2.747798, 7.022133, 3.478058], [7.749997, -0.480756, 3.480749], [7.680815, 1.99139, 3.466931], [2.466019, 6.184407, 12.488226], [6.89965, -0.202767, 12.508379], [6.45431, 3.241952, 12.654187], [8.518768, 1.721167, 12.47185], [3.037655, 2.774927, 12.49011], [6.704528, 1.524664, 10.796501], [1.257128, 2.474996, 10.804459], [8.1855, 3.481821, 10.792999], [2.749735, 4.485422, 10.695938], [7.233465, -1.964169, 10.807472], [8.443451, 1.746643, 9.028968], [3.001617, 2.719884, 9.0214], [2.487573, 6.248429, 9.023338], [6.979613, -0.218453, 9.021082], [6.468603, 3.253971, 9.020299], [2.742131, 4.48826, 7.358539], [4.724783, 3.004368, 7.270331], [6.711009, 1.505417, 7.271357], [1.273869, 2.479331, 7.251671], [8.21168, 3.490347, 7.27018], [6.897215, -0.177115, 5.557114], [6.450906, 3.264134, 5.365549], [8.553989, 1.682041, 5.537268], [3.068402, 2.780141, 5.556327], [2.447825, 6.194898, 5.559514], [2.723298, -0.563569, 14.559121], [7.729043, 4.329924, 14.54183], [5.251156, -0.572414, 14.396724], [2.786028, 6.958769, 14.579027], [5.311162, 4.421944, 14.562896], [4.023554, 0.656305, 16.253998], [6.486483, -1.788389, 16.252305], [3.995974, 5.635717, 16.259919], [6.50579, 3.167166, 16.358336], [6.521468, 5.653838, 16.245454], [5.202656, 1.991735, 0.014595], [5.20041, 4.502989, 0.017287], [2.748696, -0.493641, 0.010407], [7.712372, 4.489867, 0.018358], [5.223364, -0.487881, 0.013182], [6.460668, 3.241808, 1.697751], [6.480766, 5.743251, 1.78611], [3.985704, 0.744187, 1.79131], [6.449551, -1.715414, 1.78967], [3.962722, 5.717345, 1.78992], [7.691835, 4.434694, 3.463146], [5.224392, -0.506484, 3.636388], [5.20602, 2.043783, 3.459294], [5.254741, 4.51675, 3.462368], [2.70145, -0.465572, 3.484356], [4.952103, 1.213448, 12.488891], [4.413826, 4.765483, 12.508838], [1.485407, 0.757499, 12.65481], [3.548221, -0.764579, 12.471589], [8.005192, 5.260479, 12.490311], [4.221975, 6.49288, 10.800361], [6.228226, 4.958634, 10.800465], [3.217366, 0.999256, 10.797116], [5.233985, -0.483759, 10.695983], [4.749913, 3.006903, 10.803562], [3.46672, -0.743816, 9.023833], [7.965226, 5.212393, 9.026024], [4.977803, 1.271553, 9.027672], [4.487658, 4.745057, 9.024884], [1.499558, 0.769294, 9.029138], [5.226662, -0.48027, 7.357803], [7.235746, -1.945733, 7.253291], [4.207343, 6.500614, 7.25316], [6.225362, 4.990291, 7.269467], [3.215933, 0.986455, 7.251299], [4.362788, 4.801361, 5.531461], [1.481096, 0.780773, 5.386113], [3.534553, -0.792373, 5.562361], [8.051765, 5.314757, 5.529271], [4.92042, 1.175171, 5.531927]]}, "relaxed_by_dft_angstrom": {"symbols": ["Co", "Co", "Co", "Co", "Co", "Co", "Co", "Co", "Co", "Co", "Co", "Co", "Co", "Co", "Co", "Co", "Co", "Co", "Co", "Co", "Co", "Co", "Co", "Co", "Co", "Co", "Co", "Co", "Co", "Co", "Co", "Co", "Co", "Co", "Co", "Co", "Co", "Co", "Co", "Co", "Co", "Co", "Co", "Co", "Co", "Co", "Al", "Co", "Co", "Co", "Co", "Co", "Co", "Co", "Co", "Co", "Co", "Co", "Co", "Co", "Co", "Co", "Co", "Co", "Co", "Co", "Co", "Co", "Co", "Co", "Co", "Co", "Co", "Co", "Co", "Co", "Co", "Co", "Co", "Co", "Co", "Co", "Co", "Co", "Co", "Co", "Co", "Co", "Co", "Co", "Co", "Co", "Co", "Co", "Co", "Co", "Co", "Co", "Co", "Co"], "cell": [[7.453895, -2.484632, 0.0], [2.484632, 7.453895, 0.0], [0.041411, -0.082821, 18.012229]], "positions": [[7.649631, 1.916187, 14.559218], [2.784497, 1.842691, 14.550069], [2.761415, 4.425131, 14.393465], [5.258868, 2.010035, 14.575094], [7.816196, -0.557957, 14.568078], [8.988529, 3.146591, 16.252661], [4.002864, 3.189705, 16.248565], [6.475663, 0.674884, 16.258479], [1.533122, 0.686893, 16.351935], [1.550442, 3.175774, 16.243954], [2.710068, 6.970946, 0.008463], [7.694049, -0.45762, 0.008889], [7.70759, 1.98571, 0.013213], [2.751157, 2.015658, 0.010134], [2.728735, 4.492313, 0.011286], [1.488937, 0.763161, 1.68278], [1.505104, 3.255935, 1.787085], [8.958074, 3.227726, 1.778753], [3.958631, 3.270335, 1.77654], [6.436549, 0.749801, 1.777546], [2.729704, 1.931669, 3.478289], [2.734547, 4.487754, 3.63592], [2.730066, 7.050016, 3.481826], [7.776359, -0.480476, 3.47916], [7.640699, 1.994562, 3.459614], [2.435053, 6.152175, 12.490415], [6.909347, -0.178788, 12.502835], [6.473277, 3.21956, 12.659045], [8.527249, 1.700094, 12.477377], [3.040055, 2.799667, 12.486404], [6.704733, 1.518142, 10.795487], [1.262094, 2.470284, 10.80595], [8.187254, 3.472432, 10.792138], [2.749846, 4.480346, 10.698885], [7.235531, -1.969572, 10.808463], [8.448735, 1.731804, 9.032109], [3.008515, 2.722421, 9.028042], [2.478441, 6.241278, 9.027571], [6.989441, -0.223692, 9.02678], [6.469312, 3.237841, 9.031086], [2.742797, 4.481537, 7.356856], [4.728614, 2.99664, 7.277398], [6.713522, 1.499058, 7.278467], [1.270293, 2.47396, 7.252121], [8.211751, 3.48263, 7.277375], [6.89862, -0.159173, 5.561644], [6.468505, 3.243853, 5.384453], [8.540801, 1.66434, 5.534706], [3.069856, 2.811471, 5.558971], [2.418044, 6.154334, 5.561085], [2.681219, -0.568557, 14.559326], [7.75352, 4.326493, 14.549999], [5.245969, -0.54408, 14.393474], [2.774155, 6.978462, 14.57511], [5.332452, 4.41114, 14.56794], [4.019456, 0.661886, 16.253071], [6.487321, -1.779541, 16.249019], [3.990953, 5.643914, 16.258887], [6.502436, 3.171494, 16.355169], [6.519635, 5.660231, 16.243578], [5.19419, 2.001544, 0.012182], [5.209077, 4.512107, 0.012568], [2.737963, -0.49843, 0.009361], [7.720863, 4.500632, 0.01394], [5.213413, -0.476828, 0.011246], [6.457927, 3.247901, 1.684336], [6.478704, 5.749105, 1.777544], [3.98099, 0.747847, 1.78798], [6.451619, -1.703513, 1.785866], [3.956355, 5.726727, 1.787004], [7.709921, 4.43071, 3.456282], [5.219778, -0.480664, 3.635742], [5.203406, 2.068155, 3.46103], [5.278229, 4.500487, 3.458188], [2.657238, -0.478572, 3.481212], [4.919633, 1.18226, 12.491087], [4.423664, 4.790552, 12.50368], [1.504005, 0.734699, 12.660147], [3.557356, -0.784626, 12.476686], [8.009869, 5.285259, 12.487601], [4.223292, 6.485815, 10.798675], [6.234486, 4.953205, 10.803094], [3.219555, 0.990693, 10.795145], [5.23441, -0.489167, 10.69895], [4.752433, 3.002807, 10.805503], [3.470011, -0.754041, 9.028517], [7.97666, 5.216285, 9.031353], [4.963728, 1.262468, 9.030844], [4.495742, 4.744408, 9.029792], [1.500178, 0.752923, 9.024729], [5.227566, -0.487805, 7.356454], [7.236691, -1.960734, 7.253265], [4.217325, 6.491352, 7.252304], [6.227972, 4.981276, 7.275954], [3.218705, 0.985751, 7.251838], [4.39537, 4.816006, 5.537301], [1.496286, 0.759583, 5.382664], [3.555715, -0.813689, 5.557847], [8.049254, 5.313718, 5.534024], [4.894281, 1.168172, 5.536856]]}}, {"cell": "Σ5(100) twist boundary with one Al", "site": "in place of one Co, 0.1 Å from site 6, with like sites only 2.45 Å apart, 12 neighbours at 2.44–2.61 Å and the next at 3.44", "energy_from_the_grain_eV": 0.132, "dft_version": "0.2.0", "k_mesh": [4, 4, 2], "energy_eV": -508555.1016814807, "stress_GPa": [[1.7879, 0.0039, 0.1531], [0.0039, 1.7473, -0.062], [0.1531, -0.062, 0.0718]], "total_site_moment_bohr_magnetons": 192.81, "start_made_by": "relaxation in the learned potential PET-OMat", "start_angstrom": {"symbols": ["Co", "Co", "Co", "Co", "Co", "Co", "Co", "Co", "Co", "Co", "Co", "Co", "Co", "Co", "Co", "Co", "Co", "Co", "Co", "Co", "Co", "Co", "Co", "Co", "Co", "Co", "Co", "Co", "Co", "Co", "Co", "Co", "Co", "Co", "Co", "Co", "Co", "Co", "Co", "Co", "Co", "Co", "Co", "Co", "Co", "Co", "Co", "Co", "Co", "Co", "Co", "Co", "Co", "Co", "Co", "Co", "Co", "Al", "Co", "Co", "Co", "Co", "Co", "Co", "Co", "Co", "Co", "Co", "Co", "Co", "Co", "Co", "Co", "Co", "Co", "Co", "Co", "Co", "Co", "Co", "Co", "Co", "Co", "Co", "Co", "Co", "Co", "Co", "Co", "Co", "Co", "Co", "Co", "Co", "Co", "Co", "Co", "Co", "Co", "Co"], "cell": [[7.453895, -2.484632, 0.0], [2.484632, 7.453895, 0.0], [0.041411, -0.082821, 18.012229]], "positions": [[7.488934, 2.379596, 14.577053], [2.359299, 2.351158, 14.517647], [2.446027, 4.772967, 14.522789], [4.948543, 2.432032, 14.389186], [7.429547, 0.010641, 14.571516], [8.630146, 3.646766, 16.232286], [3.695652, 3.568134, 16.238278], [6.170504, 1.172725, 16.262785], [1.204106, 1.190963, 16.273621], [1.23149, 3.634839, 16.357344], [2.386274, 7.474805, 0.057713], [7.366469, -0.010878, 0.02012], [7.376188, 2.498172, 0.017216], [2.431064, 2.45032, 0.024818], [2.41166, 4.940153, 0.056666], [1.155516, 1.229669, 1.791534], [1.179797, 3.705856, 1.696073], [8.643394, 3.725395, 1.808075], [3.666443, 3.684879, 1.812427], [6.133657, 1.252582, 1.786757], [2.330762, 2.447173, 3.519131], [2.421224, 4.882827, 3.477621], [2.445005, 7.457391, 3.646174], [7.374364, 0.079532, 3.492681], [7.473196, 2.454508, 3.470759], [2.880196, 5.805989, 12.510605], [7.234104, -0.779772, 12.46196], [6.723974, 2.839246, 12.488494], [8.748401, 1.253338, 12.648089], [3.369225, 2.238835, 12.46773], [7.048557, 1.045204, 10.790385], [1.555105, 2.04801, 10.772557], [8.540834, 2.998066, 10.808477], [3.038092, 4.005469, 10.7919], [7.53968, -2.45714, 10.692208], [8.771621, 1.28702, 9.018895], [3.289429, 2.263871, 9.019113], [2.821791, 5.732037, 9.019802], [7.266161, -0.688507, 9.018718], [6.810768, 2.786068, 9.017991], [3.035752, 4.008795, 7.237587], [5.048161, 2.515658, 7.351796], [7.050319, 1.048504, 7.252565], [1.556369, 2.05293, 7.261844], [8.5394, 3.00583, 7.233338], [7.241448, -0.777138, 5.581451], [6.711685, 2.842089, 5.562423], [8.739857, 1.283819, 5.392804], [3.365655, 2.232482, 5.559335], [2.881764, 5.817475, 5.524182], [2.558716, -0.104807, 14.553344], [7.316327, 4.849407, 14.512663], [4.968928, -0.176369, 14.544384], [2.452806, 7.432199, 14.353846], [4.919524, 4.976837, 14.544563], [3.717998, 1.150742, 16.236128], [6.197772, -1.368169, 16.245212], [3.663497, 6.14594, 16.303009], [6.149419, 3.63727, 16.261452], [6.234483, 6.108486, 16.351524], [4.893145, 2.467886, 0.018594], [4.899569, 4.920908, 0.048535], [2.447366, 0.033589, 0.054026], [7.399447, 4.930964, 0.026014], [4.9337, -0.009883, 0.020525], [6.119835, 3.707425, 1.789612], [6.157457, 6.186443, 1.695433], [3.681778, 1.236313, 1.802162], [6.153046, -1.276323, 1.813347], [3.651407, 6.220368, 1.761728], [7.29536, 4.931806, 3.519826], [4.900191, -0.085034, 3.486341], [4.931894, 2.49575, 3.654968], [4.885098, 5.052802, 3.484766], [2.497377, -0.030371, 3.459409], [5.354312, 0.838684, 12.505656], [4.762429, 4.179356, 12.452713], [1.753084, 0.362066, 12.489515], [3.784357, -1.228821, 12.636725], [8.334809, 4.717962, 12.463675], [4.5679, 6.01464, 10.791948], [6.52787, 4.529292, 10.7681], [3.568154, 0.516956, 10.806729], [5.520935, -0.96405, 10.789676], [5.055082, 2.510254, 10.685086], [3.801484, -1.197406, 9.018866], [8.261616, 4.747438, 9.019406], [5.305725, 0.761439, 9.018391], [4.780806, 4.281858, 9.018246], [1.839539, 0.302344, 9.01911], [5.519292, -0.961674, 7.238517], [7.534067, -2.454578, 7.349667], [4.564477, 6.018868, 7.252144], [6.526001, 4.53819, 7.262747], [3.568092, 0.521055, 7.233459], [4.759366, 4.194471, 5.578626], [1.743797, 0.359522, 5.556173], [3.76734, -1.20148, 5.393836], [8.334163, 4.716279, 5.557896], [5.365868, 0.848506, 5.528272]]}, "relaxed_by_dft_angstrom": {"symbols": ["Co", "Co", "Co", "Co", "Co", "Co", "Co", "Co", "Co", "Co", "Co", "Co", "Co", "Co", "Co", "Co", "Co", "Co", "Co", "Co", "Co", "Co", "Co", "Co", "Co", "Co", "Co", "Co", "Co", "Co", "Co", "Co", "Co", "Co", "Co", "Co", "Co", "Co", "Co", "Co", "Co", "Co", "Co", "Co", "Co", "Co", "Co", "Co", "Co", "Co", "Co", "Co", "Co", "Co", "Co", "Co", "Co", "Al", "Co", "Co", "Co", "Co", "Co", "Co", "Co", "Co", "Co", "Co", "Co", "Co", "Co", "Co", "Co", "Co", "Co", "Co", "Co", "Co", "Co", "Co", "Co", "Co", "Co", "Co", "Co", "Co", "Co", "Co", "Co", "Co", "Co", "Co", "Co", "Co", "Co", "Co", "Co", "Co", "Co", "Co"], "cell": [[7.453895, -2.484632, 0.0], [2.484632, 7.453895, 0.0], [0.041411, -0.082821, 18.012229]], "positions": [[7.488616, 2.388706, 14.579068], [2.371851, 2.354265, 14.52398], [2.439779, 4.782941, 14.535744], [4.959526, 2.428303, 14.388193], [7.443031, 0.017279, 14.574974], [8.639162, 3.656665, 16.236536], [3.699842, 3.578653, 16.240168], [6.181174, 1.17854, 16.269217], [1.210133, 1.190099, 16.273269], [1.238545, 3.642325, 16.357467], [2.401541, 7.479004, 0.055477], [7.377246, -0.006123, 0.026866], [7.382872, 2.505144, 0.020676], [2.439728, 2.458356, 0.03278], [2.421532, 4.954954, 0.050103], [1.166796, 1.239702, 1.794038], [1.189613, 3.715199, 1.69425], [8.649864, 3.732761, 1.807273], [3.672666, 3.691291, 1.818541], [6.145193, 1.260969, 1.786183], [2.34456, 2.459371, 3.513647], [2.42154, 4.897414, 3.475216], [2.46023, 7.462588, 3.651072], [7.382503, 0.087134, 3.494322], [7.474926, 2.465086, 3.471785], [2.884766, 5.791378, 12.510813], [7.222706, -0.776736, 12.46653], [6.724279, 2.826665, 12.485357], [8.733426, 1.245445, 12.645117], [3.357164, 2.244873, 12.461002], [7.040511, 1.038847, 10.787917], [1.54441, 2.043598, 10.771328], [8.533753, 2.991609, 10.807633], [3.029791, 4.000392, 10.792515], [7.530475, -2.463089, 10.694713], [8.761805, 1.279091, 9.01744], [3.282664, 2.259222, 9.018131], [2.812276, 5.72497, 9.018853], [7.260273, -0.698909, 9.017965], [6.804781, 2.776825, 9.016588], [3.02605, 4.000064, 7.236933], [5.038125, 2.50878, 7.351609], [7.041058, 1.039617, 7.254153], [1.54574, 2.04382, 7.261482], [8.530153, 2.997922, 7.232121], [7.234685, -0.78212, 5.579956], [6.707189, 2.832481, 5.56353], [8.727856, 1.272529, 5.39184], [3.351683, 2.229391, 5.56382], [2.870313, 5.805474, 5.532132], [2.586645, -0.104476, 14.54188], [7.313296, 4.858843, 14.514605], [4.993958, -0.164506, 14.540162], [2.470816, 7.427594, 14.351509], [4.893734, 4.972582, 14.532054], [3.731254, 1.155344, 16.23862], [6.206136, -1.355762, 16.250486], [3.676205, 6.155274, 16.290907], [6.155066, 3.64405, 16.262589], [6.234906, 6.116822, 16.351013], [4.900816, 2.474753, 0.021019], [4.901972, 4.928674, 0.046813], [2.449339, 0.029321, 0.051646], [7.407538, 4.941658, 0.033836], [4.938809, -0.003595, 0.025984], [6.126978, 3.719202, 1.791071], [6.168774, 6.193668, 1.697881], [3.690247, 1.244163, 1.802328], [6.165701, -1.272904, 1.813294], [3.661766, 6.228516, 1.766809], [7.309909, 4.940094, 3.514031], [4.91053, -0.076435, 3.481728], [4.943103, 2.496095, 3.658203], [4.890741, 5.058756, 3.491988], [2.508367, -0.018281, 3.463934], [5.337928, 0.835416, 12.492504], [4.776031, 4.176086, 12.443091], [1.746775, 0.362848, 12.491411], [3.775295, -1.236402, 12.630491], [8.325719, 4.712703, 12.462543], [4.561292, 6.009905, 10.786382], [6.523452, 4.521097, 10.76335], [3.557308, 0.515951, 10.803924], [5.512616, -0.971132, 10.787523], [5.046445, 2.506515, 10.679149], [3.792352, -1.204652, 9.01719], [8.256596, 4.741565, 9.017803], [5.296174, 0.753151, 9.016098], [4.774327, 4.272495, 9.016695], [1.830879, 0.294109, 9.017539], [5.511167, -0.970501, 7.237871], [7.523708, -2.460603, 7.349135], [4.555449, 6.010594, 7.254755], [6.516215, 4.529075, 7.262825], [3.557672, 0.513167, 7.233196], [4.751776, 4.18807, 5.580682], [1.738346, 0.347926, 5.558697], [3.75758, -1.213295, 5.393698], [8.322, 4.712621, 5.563347], [5.352208, 0.836806, 5.536497]]}}], "run_times": ["r²SCAN equation of state in the DFT code (1 atoms): 20 s on 16 vCPUs (Intel Xeon).", "vibrations with the learned potential PET-OMat (108 atoms): 93 s on 16 vCPUs (AMD EPYC).", "search for sites, and vibrations, with the learned potential PET-OMat, 4 runs (88 to 108 atoms): 110 to 203 s each on 16 vCPUs (AMD EPYC, Intel Xeon).", "r²SCAN relaxation, 2 runs (108 atoms): 507 to 1,386 s each on 16 vCPUs (AMD EPYC).", "search for the boundary's structure with the learned potential PET-OMat, 3 runs (88 to 100 atoms): 51 to 63 s each on 16 vCPUs (AMD EPYC).", "r²SCAN relaxation, 11 runs (88 to 100 atoms): 666 to 3,122 s each on 60 vCPUs (AMD EPYC, Intel Xeon)."]}